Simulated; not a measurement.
{"material": "N in Ta at 600 K", "family": "solutes at the grain boundaries of liners, plugs and other chip metals", "design": {"metal": "Ta", "solute": "N", "kelvin": 600}, "subject": "A solute's segregation to high-angle grain boundaries of a metal", "method": "The DFT code: r²SCAN with PAW at 420 eV and Gaussian smearing of 0.2 eV, extrapolated to none, with spin where the host is Co, and a starting spin on solutes that may keep one. One solute lies in a crystal of 96 to 128 atoms, or at one of three high-angle boundaries in a periodic bicrystal of 80 to 112. The learned potential PET-OMat (or PET-MAD, for Ti, and for O and F in Co, Mo and W) picks up to four sites at each, and DFT relaxes them. The boundaries' widths, the harmonic vibrations and the thermal expansion come from such a potential. White and Coghlan's isotherm combines the sites. Each energy is corrected, from DFT's stress, for the strain that the cell would release if the grain could swell or the boundary widen. The boundary's stiffness is the potential's.", "check_against_measurements": {"summary": "No usable free energy of one solute was found measured in any of these metals, so the checks are on others. On fourteen pairs in Cu, Ni, Al, Pt and Nb, the change between two solutes was 0.28 eV off, against 0.46 for predicting no change, and on ten in Fe it was 0.55 against 0.35, mostly since P and S were 1.1 and 0.7 eV too strong, with nearly every large change in the right direction. The measured values were about 0.6 of ours, so the error grows with the strength. Four pairs in hcp metals were checked, which is too few for a verdict. Ca and Y in Mg (−0.37 and −0.25 eV) were near the −0.32 and −0.27 that we derived from single boundaries' profiles (Mouhib 2024, whose own value from the peak is about −0.16, and Robson 2016). Co and Cr in Zr were too strong by 1.2 and 0.5 eV, against tracer diffusion's −0.07 and 0 (Corvalán Moya 2007), and the cause is unchecked. In an as-grown Ru film, which needn't be at equilibrium, one impurity that segregates in our calculation wasn't enriched at the boundaries (Wang and co-workers). Nothing checks the deepest site or the added volume, and the clean boundaries' energies, which the reports print, failed a check against hot metals, by threefold in W and Mo.", "properties": {"free energy of segregation to the boundaries": {"bar": "unchecked", "least_change_taken_as_resolved": "0.7 eV"}}, "failed": {"a clean boundary's energy": "an error in a change of 0.60 in the logarithm, against a bar of 0.30 and 0.50 for predicting no change"}}, "limits": "Three ordered boundaries stand for a polycrystal's. The sites fill independently, so solutes neither attract nor repel one another, beyond their own images 5 to 10 Å away. Whether the solute would dissolve or precipitate isn't tested. A site is set aside if the boundary rebuilds around it and stays so without the solute. In the small cell one grain can slide about 1 Å towards a solute. Such sites are kept, and their number is rough. A solute with no preference comes out near −0.05 eV, since the sites that are counted can make several monolayers. The boundaries in Ti, hcp Co and Au include twins or other boundaries of low energy, since some that are more general rebuild in the potential. r²SCAN in the DFT code gives hcp Co a fault of −75 mJ/m², against a measured 27 (Korner 1983), and magnetises Pd, which is held nonmagnetic here. The causes are unchecked. A solute with spin starts from one state in each cell, and no lower one is sought. In test cells of non-magnetic metals, of which only Cu's had a grain boundary, other starts lowered none by more than 0.13 eV, except Co in Au (0.7 eV). At the twist boundaries of Ti and hcp Co, the k-mesh lacks some of the cell's symmetry along its long axis, which the DFT code may warn of. The effect wasn't measured.", "values": [{"property": "volume that one dissolved atom adds", "value": 6.428, "unit": "Å³"}, {"property": "free energy of segregation to the boundaries", "value": -0.738, "unit": "eV"}, {"property": "segregation energy at the deepest site that was calculated", "value": -0.707, "unit": "eV"}], "free_energy_of_segregation_eV_by_kelvin": {"400": -0.693, "500": -0.716, "600": -0.738, "700": -0.76, "800": -0.783, "900": -0.805}, "report": "Ta is bcc here, with a = 3.305 Å and a bulk modulus of 202 GPa.\nIn the grain, N (interstitial, 6 neighbours at 2.02–2.23 Å and the next at 3.70) changes the volume by +6.43 Å³, or +36% of one Ta atom's. The learned potential PET-OMat relaxed that cell, and r²SCAN relaxed it further.\nThe energy to move one N from the grain to each site, without vibrations, so that a negative one attracts it. The learned potential PET-OMat picked and first relaxed these sites, and r²SCAN in the DFT code relaxed them further wherever its forces asked for that. A site's number names a place in that clean boundary, and is the same for every solute in this metal. Its count can take in other sites that are nearly alike.\n  Σ11(332) tilt, clean 1.24 J/m² at 0 K:\n    -0.55 eV, counted as 31.2 sites/nm² (interstitial, with like sites only 2.18 Å apart, 6 neighbours at 2.10–2.18 Å and the next at 3.64)\n    +0.01 eV, counted as 31.2 sites/nm² (interstitial, with like sites only 2.31 Å apart, 6 neighbours at 2.02–2.25 Å and the next at 3.61)\n  Σ5(310) tilt, clean 1.55 J/m² at 0 K:\n    -0.15 eV, counted as 11.6 sites/nm² (interstitial, 6 neighbours at 2.02–2.22 Å and the next at 3.63)\n    -0.10 eV, counted as 11.6 sites/nm² (interstitial, with like sites only 2.99 Å apart, 6 neighbours at 2.04–2.23 Å and the next at 3.63)\n    +0.10 eV, counted as 11.6 sites/nm² (interstitial, 6 neighbours at 2.07–2.22 Å and the next at 3.44)\n  Σ5(210) tilt, clean 1.50 J/m² at 0 K:\n    -0.71 eV, counted as 8.2 sites/nm² (interstitial, 6 neighbours at 2.08–2.21 Å and the next at 3.67)\n    -0.39 eV, counted as 8.2 sites/nm² (interstitial, 6 neighbours at 2.09–2.17 Å and the next at 3.64)\n    Sites set aside, since the metal stayed rebuilt in the potential once the solute was gone: 1.\nTo the three boundaries together, at 600 K and a quarter of a monolayer, the free energy of segregation is -0.74 eV. It would be -0.54 without the vibrations and thermal expansion, which are the learned potential's, on the structures that it relaxed.", "cells": [{"cell": "clean grain", "k_mesh": [4, 4, 4], "energy_eV": -1272872.4726593425, "stress_GPa": [[-0.051, 0.0, -0.0], [0.0, -0.051, 0.0], [-0.0, 0.0, -0.051]], "total_site_moment_bohr_magnetons": 0.0, "start_made_by": "the ideal lattice", "start_angstrom": {"symbols": ["Ta", "Ta", "Ta", "Ta", "Ta", "Ta", "Ta", "Ta", "Ta", "Ta", "Ta", "Ta", "Ta", "Ta", "Ta", "Ta", "Ta", "Ta", "Ta", "Ta", "Ta", "Ta", "Ta", "Ta", "Ta", "Ta", "Ta", "Ta", "Ta", "Ta", "Ta", "Ta", "Ta", "Ta", "Ta", "Ta", "Ta", "Ta", "Ta", "Ta", "Ta", "Ta", "Ta", "Ta", "Ta", "Ta", "Ta", "Ta", "Ta", "Ta", "Ta", "Ta", "Ta", "Ta", "Ta", "Ta", "Ta", "Ta", "Ta", "Ta", "Ta", "Ta", "Ta", "Ta", "Ta", "Ta", "Ta", "Ta", "Ta", "Ta", "Ta", "Ta", "Ta", "Ta", "Ta", "Ta", "Ta", "Ta", "Ta", "Ta", "Ta", "Ta", "Ta", "Ta", "Ta", "Ta", "Ta", "Ta", "Ta", "Ta", "Ta", "Ta", "Ta", "Ta", "Ta", "Ta", "Ta", "Ta", "Ta", "Ta", "Ta", "Ta", "Ta", "Ta", "Ta", "Ta", "Ta", "Ta", "Ta", "Ta", "Ta", "Ta", "Ta", "Ta", "Ta", "Ta", "Ta", "Ta", "Ta", "Ta", "Ta", "Ta", "Ta", "Ta", "Ta", "Ta", "Ta", "Ta"], "cell": [[13.2208, 0.0, 0.0], [0.0, 13.2208, 0.0], [0.0, 0.0, 13.2208]], "positions": [[0.0, 0.0, 0.0], [1.6526, 1.6526, 1.6526], [0.0, 0.0, 3.3052], [1.6526, 1.6526, 4.9578], [0.0, 0.0, 6.6104], [1.6526, 1.6526, 8.263], [0.0, 0.0, 9.9156], [1.6526, 1.6526, 11.5682], [0.0, 3.3052, 0.0], [1.6526, 4.9578, 1.6526], [0.0, 3.3052, 3.3052], [1.6526, 4.9578, 4.9578], [0.0, 3.3052, 6.6104], [1.6526, 4.9578, 8.263], [0.0, 3.3052, 9.9156], [1.6526, 4.9578, 11.5682], [0.0, 6.6104, 0.0], [1.6526, 8.263, 1.6526], [0.0, 6.6104, 3.3052], [1.6526, 8.263, 4.9578], [0.0, 6.6104, 6.6104], [1.6526, 8.263, 8.263], [0.0, 6.6104, 9.9156], [1.6526, 8.263, 11.5682], [0.0, 9.9156, 0.0], [1.6526, 11.5682, 1.6526], [0.0, 9.9156, 3.3052], [1.6526, 11.5682, 4.9578], [0.0, 9.9156, 6.6104], [1.6526, 11.5682, 8.263], [0.0, 9.9156, 9.9156], [1.6526, 11.5682, 11.5682], [3.3052, 0.0, 0.0], [4.9578, 1.6526, 1.6526], [3.3052, 0.0, 3.3052], [4.9578, 1.6526, 4.9578], [3.3052, 0.0, 6.6104], [4.9578, 1.6526, 8.263], [3.3052, 0.0, 9.9156], [4.9578, 1.6526, 11.5682], [3.3052, 3.3052, 0.0], [4.9578, 4.9578, 1.6526], [3.3052, 3.3052, 3.3052], [4.9578, 4.9578, 4.9578], [3.3052, 3.3052, 6.6104], [4.9578, 4.9578, 8.263], [3.3052, 3.3052, 9.9156], [4.9578, 4.9578, 11.5682], [3.3052, 6.6104, 0.0], [4.9578, 8.263, 1.6526], [3.3052, 6.6104, 3.3052], [4.9578, 8.263, 4.9578], [3.3052, 6.6104, 6.6104], [4.9578, 8.263, 8.263], [3.3052, 6.6104, 9.9156], [4.9578, 8.263, 11.5682], [3.3052, 9.9156, 0.0], [4.9578, 11.5682, 1.6526], [3.3052, 9.9156, 3.3052], [4.9578, 11.5682, 4.9578], [3.3052, 9.9156, 6.6104], [4.9578, 11.5682, 8.263], [3.3052, 9.9156, 9.9156], [4.9578, 11.5682, 11.5682], [6.6104, 0.0, 0.0], [8.263, 1.6526, 1.6526], [6.6104, 0.0, 3.3052], [8.263, 1.6526, 4.9578], [6.6104, 0.0, 6.6104], [8.263, 1.6526, 8.263], [6.6104, 0.0, 9.9156], [8.263, 1.6526, 11.5682], [6.6104, 3.3052, 0.0], [8.263, 4.9578, 1.6526], [6.6104, 3.3052, 3.3052], [8.263, 4.9578, 4.9578], [6.6104, 3.3052, 6.6104], [8.263, 4.9578, 8.263], [6.6104, 3.3052, 9.9156], [8.263, 4.9578, 11.5682], [6.6104, 6.6104, 0.0], [8.263, 8.263, 1.6526], [6.6104, 6.6104, 3.3052], [8.263, 8.263, 4.9578], [6.6104, 6.6104, 6.6104], [8.263, 8.263, 8.263], [6.6104, 6.6104, 9.9156], [8.263, 8.263, 11.5682], [6.6104, 9.9156, 0.0], [8.263, 11.5682, 1.6526], [6.6104, 9.9156, 3.3052], [8.263, 11.5682, 4.9578], [6.6104, 9.9156, 6.6104], [8.263, 11.5682, 8.263], [6.6104, 9.9156, 9.9156], [8.263, 11.5682, 11.5682], [9.9156, 0.0, 0.0], [11.5682, 1.6526, 1.6526], [9.9156, 0.0, 3.3052], [11.5682, 1.6526, 4.9578], [9.9156, 0.0, 6.6104], [11.5682, 1.6526, 8.263], [9.9156, 0.0, 9.9156], [11.5682, 1.6526, 11.5682], [9.9156, 3.3052, 0.0], [11.5682, 4.9578, 1.6526], [9.9156, 3.3052, 3.3052], [11.5682, 4.9578, 4.9578], [9.9156, 3.3052, 6.6104], [11.5682, 4.9578, 8.263], [9.9156, 3.3052, 9.9156], [11.5682, 4.9578, 11.5682], [9.9156, 6.6104, 0.0], [11.5682, 8.263, 1.6526], [9.9156, 6.6104, 3.3052], [11.5682, 8.263, 4.9578], [9.9156, 6.6104, 6.6104], [11.5682, 8.263, 8.263], [9.9156, 6.6104, 9.9156], [11.5682, 8.263, 11.5682], [9.9156, 9.9156, 0.0], [11.5682, 11.5682, 1.6526], [9.9156, 9.9156, 3.3052], [11.5682, 11.5682, 4.9578], [9.9156, 9.9156, 6.6104], [11.5682, 11.5682, 8.263], [9.9156, 9.9156, 9.9156], [11.5682, 11.5682, 11.5682]]}, "relaxed_by_dft_angstrom": {"symbols": ["Ta", "Ta", "Ta", "Ta", "Ta", "Ta", "Ta", "Ta", "Ta", "Ta", "Ta", "Ta", "Ta", "Ta", "Ta", "Ta", "Ta", "Ta", "Ta", "Ta", "Ta", "Ta", "Ta", "Ta", "Ta", "Ta", "Ta", "Ta", "Ta", "Ta", "Ta", "Ta", "Ta", "Ta", "Ta", "Ta", "Ta", "Ta", "Ta", "Ta", "Ta", "Ta", "Ta", "Ta", "Ta", "Ta", "Ta", "Ta", "Ta", "Ta", "Ta", "Ta", "Ta", "Ta", "Ta", "Ta", "Ta", "Ta", "Ta", "Ta", "Ta", "Ta", "Ta", "Ta", "Ta", "Ta", "Ta", "Ta", "Ta", "Ta", "Ta", "Ta", "Ta", "Ta", "Ta", "Ta", "Ta", "Ta", "Ta", "Ta", "Ta", "Ta", "Ta", "Ta", "Ta", "Ta", "Ta", "Ta", "Ta", "Ta", "Ta", "Ta", "Ta", "Ta", "Ta", "Ta", "Ta", "Ta", "Ta", "Ta", "Ta", "Ta", "Ta", "Ta", "Ta", "Ta", "Ta", "Ta", "Ta", "Ta", "Ta", "Ta", "Ta", "Ta", "Ta", "Ta", "Ta", "Ta", "Ta", "Ta", "Ta", "Ta", "Ta", "Ta", "Ta", "Ta", "Ta", "Ta"], "cell": [[13.2208, 0.0, 0.0], [0.0, 13.2208, 0.0], [0.0, 0.0, 13.2208]], "positions": [[-0.0, -0.0, -0.0], [1.6526, 1.6526, 1.6526], [-0.0, -0.0, 3.3052], [1.6526, 1.6526, 4.9578], [-0.0, -0.0, 6.6104], [1.6526, 1.6526, 8.263], [-0.0, -0.0, 9.9156], [1.6526, 1.6526, 11.5682], [-0.0, 3.3052, -0.0], [1.6526, 4.9578, 1.6526], [-0.0, 3.3052, 3.3052], [1.6526, 4.9578, 4.9578], [-0.0, 3.3052, 6.6104], [1.6526, 4.9578, 8.263], [-0.0, 3.3052, 9.9156], [1.6526, 4.9578, 11.5682], [-0.0, 6.6104, -0.0], [1.6526, 8.263, 1.6526], [-0.0, 6.6104, 3.3052], [1.6526, 8.263, 4.9578], [-0.0, 6.6104, 6.6104], [1.6526, 8.263, 8.263], [-0.0, 6.6104, 9.9156], [1.6526, 8.263, 11.5682], [-0.0, 9.9156, -0.0], [1.6526, 11.5682, 1.6526], [-0.0, 9.9156, 3.3052], [1.6526, 11.5682, 4.9578], [-0.0, 9.9156, 6.6104], [1.6526, 11.5682, 8.263], [-0.0, 9.9156, 9.9156], [1.6526, 11.5682, 11.5682], [3.3052, -0.0, -0.0], [4.9578, 1.6526, 1.6526], [3.3052, -0.0, 3.3052], [4.9578, 1.6526, 4.9578], [3.3052, -0.0, 6.6104], [4.9578, 1.6526, 8.263], [3.3052, -0.0, 9.9156], [4.9578, 1.6526, 11.5682], [3.3052, 3.3052, -0.0], [4.9578, 4.9578, 1.6526], [3.3052, 3.3052, 3.3052], [4.9578, 4.9578, 4.9578], [3.3052, 3.3052, 6.6104], [4.9578, 4.9578, 8.263], [3.3052, 3.3052, 9.9156], [4.9578, 4.9578, 11.5682], [3.3052, 6.6104, -0.0], [4.9578, 8.263, 1.6526], [3.3052, 6.6104, 3.3052], [4.9578, 8.263, 4.9578], [3.3052, 6.6104, 6.6104], [4.9578, 8.263, 8.263], [3.3052, 6.6104, 9.9156], [4.9578, 8.263, 11.5682], [3.3052, 9.9156, -0.0], [4.9578, 11.5682, 1.6526], [3.3052, 9.9156, 3.3052], [4.9578, 11.5682, 4.9578], [3.3052, 9.9156, 6.6104], [4.9578, 11.5682, 8.263], [3.3052, 9.9156, 9.9156], [4.9578, 11.5682, 11.5682], [6.6104, -0.0, -0.0], [8.263, 1.6526, 1.6526], [6.6104, -0.0, 3.3052], [8.263, 1.6526, 4.9578], [6.6104, -0.0, 6.6104], [8.263, 1.6526, 8.263], [6.6104, -0.0, 9.9156], [8.263, 1.6526, 11.5682], [6.6104, 3.3052, -0.0], [8.263, 4.9578, 1.6526], [6.6104, 3.3052, 3.3052], [8.263, 4.9578, 4.9578], [6.6104, 3.3052, 6.6104], [8.263, 4.9578, 8.263], [6.6104, 3.3052, 9.9156], [8.263, 4.9578, 11.5682], [6.6104, 6.6104, -0.0], [8.263, 8.263, 1.6526], [6.6104, 6.6104, 3.3052], [8.263, 8.263, 4.9578], [6.6104, 6.6104, 6.6104], [8.263, 8.263, 8.263], [6.6104, 6.6104, 9.9156], [8.263, 8.263, 11.5682], [6.6104, 9.9156, -0.0], [8.263, 11.5682, 1.6526], [6.6104, 9.9156, 3.3052], [8.263, 11.5682, 4.9578], [6.6104, 9.9156, 6.6104], [8.263, 11.5682, 8.263], [6.6104, 9.9156, 9.9156], [8.263, 11.5682, 11.5682], [9.9156, -0.0, -0.0], [11.5682, 1.6526, 1.6526], [9.9156, -0.0, 3.3052], [11.5682, 1.6526, 4.9578], [9.9156, -0.0, 6.6104], [11.5682, 1.6526, 8.263], [9.9156, -0.0, 9.9156], [11.5682, 1.6526, 11.5682], [9.9156, 3.3052, -0.0], [11.5682, 4.9578, 1.6526], [9.9156, 3.3052, 3.3052], [11.5682, 4.9578, 4.9578], [9.9156, 3.3052, 6.6104], [11.5682, 4.9578, 8.263], [9.9156, 3.3052, 9.9156], [11.5682, 4.9578, 11.5682], [9.9156, 6.6104, -0.0], [11.5682, 8.263, 1.6526], [9.9156, 6.6104, 3.3052], [11.5682, 8.263, 4.9578], [9.9156, 6.6104, 6.6104], [11.5682, 8.263, 8.263], [9.9156, 6.6104, 9.9156], [11.5682, 8.263, 11.5682], [9.9156, 9.9156, -0.0], [11.5682, 11.5682, 1.6526], [9.9156, 9.9156, 3.3052], [11.5682, 11.5682, 4.9578], [9.9156, 9.9156, 6.6104], [11.5682, 11.5682, 8.263], [9.9156, 9.9156, 9.9156], [11.5682, 11.5682, 11.5682]]}}, {"cell": "grain with one N", "site": "interstitial, 6 neighbours at 2.02–2.23 Å and the next at 3.70", "energy_from_the_grain_eV": 0.0, "k_mesh": [4, 4, 4], "energy_eV": -1273260.2459944356, "stress_GPa": [[-0.9936, -0.0, -0.0], [-0.0, -0.4238, -0.0], [-0.0, -0.0, -0.4238]], "total_site_moment_bohr_magnetons": 0.0, "start_made_by": "relaxation in the learned potential PET-OMat", "start_angstrom": {"symbols": ["Ta", "Ta", "Ta", "Ta", "Ta", "Ta", "Ta", "Ta", "Ta", "Ta", "Ta", "Ta", "Ta", "Ta", "Ta", "Ta", "Ta", "Ta", "Ta", "Ta", "Ta", "Ta", "Ta", "Ta", "Ta", "Ta", "Ta", "Ta", "Ta", "Ta", "Ta", "Ta", "Ta", "Ta", "Ta", "Ta", "Ta", "Ta", "Ta", "Ta", "Ta", "Ta", "Ta", "Ta", "Ta", "Ta", "Ta", "Ta", "Ta", "Ta", "Ta", "Ta", "Ta", "Ta", "Ta", "Ta", "Ta", "Ta", "Ta", "Ta", "Ta", "Ta", "Ta", "Ta", "Ta", "Ta", "Ta", "Ta", "Ta", "Ta", "Ta", "Ta", "Ta", "Ta", "Ta", "Ta", "Ta", "Ta", "Ta", "Ta", "Ta", "Ta", "Ta", "Ta", "Ta", "Ta", "Ta", "Ta", "Ta", "Ta", "Ta", "Ta", "Ta", "Ta", "Ta", "Ta", "Ta", "Ta", "Ta", "Ta", "Ta", "Ta", "Ta", "Ta", "Ta", "Ta", "Ta", "Ta", "Ta", "Ta", "Ta", "Ta", "Ta", "Ta", "Ta", "Ta", "Ta", "Ta", "Ta", "Ta", "Ta", "Ta", "Ta", "Ta", "Ta", "Ta", "Ta", "Ta", "N"], "cell": [[13.2208, 0.0, 0.0], [0.0, 13.2208, 0.0], [0.0, 0.0, 13.2208]], "positions": [[-0.373093, 0.001288, 0.004481], [1.653245, 1.579279, 1.582473], [-0.021927, 0.001288, 3.297667], [1.653245, 1.651404, 4.93618], [0.022755, 0.001288, 6.614881], [1.653245, 1.651404, 8.293583], [-0.021927, 0.001288, 9.932096], [1.653245, 1.579279, 11.64729], [-0.021927, 3.294473, 0.004481], [1.653245, 4.932987, 1.654597], [0.009716, 3.305687, 3.308881], [1.653245, 4.956988, 4.960181], [0.011459, 3.300159, 6.614881], [1.653245, 4.956988, 8.269582], [0.009716, 3.305687, 9.920882], [1.653245, 4.932987, 11.575166], [0.022755, 6.611688, 0.004481], [1.653245, 8.290389, 1.654597], [0.011459, 6.611688, 3.303353], [1.653245, 8.266388, 4.960181], [0.002084, 6.611688, 6.614881], [1.653245, 8.266388, 8.269582], [0.011459, 6.611688, 9.92641], [1.653245, 8.290389, 11.575166], [-0.021927, 9.928902, 0.004481], [1.653245, 11.644097, 1.582473], [0.009716, 9.917689, 3.308881], [1.653245, 11.571972, 4.93618], [0.011459, 9.923216, 6.614881], [1.653245, 11.571972, 8.293583], [0.009716, 9.917689, 9.920882], [1.653245, 11.644097, 11.64729], [3.679583, 0.001288, 0.004481], [5.022131, 1.703065, 1.706258], [3.328417, 0.001288, 3.297667], [4.9499, 1.653141, 4.970113], [3.283736, 0.001288, 6.614881], [4.9499, 1.653141, 8.25965], [3.328417, 0.001288, 9.932096], [5.022131, 1.703065, 11.523505], [3.328417, 3.294473, 0.004481], [4.9499, 4.966919, 1.656335], [3.296774, 3.305687, 3.308881], [4.948345, 4.960995, 4.964189], [3.295031, 3.300159, 6.614881], [4.948345, 4.960995, 8.265574], [3.296774, 3.305687, 9.920882], [4.9499, 4.966919, 11.573428], [3.283736, 6.611688, 0.004481], [4.9499, 8.256456, 1.656335], [3.295031, 6.611688, 3.303353], [4.948345, 8.26238, 4.964189], [3.304406, 6.611688, 6.614881], [4.948345, 8.26238, 8.265574], [3.295031, 6.611688, 9.92641], [4.9499, 8.256456, 11.573428], [3.328417, 9.928902, 0.004481], [5.022131, 11.520311, 1.706258], [3.296774, 9.917689, 3.308881], [4.9499, 11.570235, 4.970113], [3.295031, 9.923216, 6.614881], [4.9499, 11.570235, 8.25965], [3.296774, 9.917689, 9.920882], [5.022131, 11.520311, 11.523505], [6.646878, 0.001288, 0.004481], [8.263645, 1.670153, 1.673347], [6.630455, 0.001288, 3.338674], [8.263645, 1.655992, 4.97638], [6.605079, 0.001288, 6.614881], [8.263645, 1.655992, 8.253383], [6.630455, 0.001288, 9.891089], [8.263645, 1.670153, 11.556416], [6.630455, 3.33548, 0.004481], [8.263645, 4.973187, 1.659186], [6.615089, 3.323153, 3.326346], [8.263645, 4.965661, 4.968855], [6.605386, 3.311136, 6.614881], [8.263645, 4.965661, 8.260908], [6.615089, 3.323153, 9.903417], [8.263645, 4.973187, 11.570577], [6.605079, 6.611688, 0.004481], [8.263645, 8.250189, 1.659186], [6.605386, 6.611688, 3.314329], [8.263645, 8.257715, 4.968855], [6.601683, 6.611688, 6.614881], [8.263645, 8.257715, 8.260908], [6.605386, 6.611688, 9.915434], [8.263645, 8.250189, 11.570577], [6.630455, 9.887895, 0.004481], [8.263645, 11.553222, 1.673347], [6.615089, 9.900223, 3.326346], [8.263645, 11.567384, 4.97638], [6.605386, 9.91224, 6.614881], [8.263645, 11.567384, 8.253383], [6.615089, 9.900223, 9.903417], [8.263645, 11.553222, 11.556416], [9.880412, 0.001288, 0.004481], [11.505159, 1.703065, 1.706258], [9.896836, 0.001288, 3.338674], [11.577391, 1.653141, 4.970113], [9.922212, 0.001288, 6.614881], [11.577391, 1.653141, 8.25965], [9.896836, 0.001288, 9.891089], [11.505159, 1.703065, 11.523505], [9.896836, 3.33548, 0.004481], [11.577391, 4.966919, 1.656335], [9.912201, 3.323153, 3.326346], [11.578945, 4.960995, 4.964189], [9.921905, 3.311136, 6.614881], [11.578945, 4.960995, 8.265574], [9.912201, 3.323153, 9.903417], [11.577391, 4.966919, 11.573428], [9.922212, 6.611688, 0.004481], [11.577391, 8.256456, 1.656335], [9.921905, 6.611688, 3.314329], [11.578945, 8.26238, 4.964189], [9.925607, 6.611688, 6.614881], [11.578945, 8.26238, 8.265574], [9.921905, 6.611688, 9.915434], [11.577391, 8.256456, 11.573428], [9.896836, 9.887895, 0.004481], [11.505159, 11.520311, 1.706258], [9.912201, 9.900223, 3.326346], [11.577391, 11.570235, 4.970113], [9.921905, 9.91224, 6.614881], [11.577391, 11.570235, 8.25965], [9.912201, 9.900223, 9.903417], [11.505159, 11.520311, 11.523505], [1.653245, 0.001288, 0.004481]]}, "relaxed_by_dft_angstrom": {"symbols": ["Ta", "Ta", "Ta", "Ta", "Ta", "Ta", "Ta", "Ta", "Ta", "Ta", "Ta", "Ta", "Ta", "Ta", "Ta", "Ta", "Ta", "Ta", "Ta", "Ta", "Ta", "Ta", "Ta", "Ta", "Ta", "Ta", "Ta", "Ta", "Ta", "Ta", "Ta", "Ta", "Ta", "Ta", "Ta", "Ta", "Ta", "Ta", "Ta", "Ta", "Ta", "Ta", "Ta", "Ta", "Ta", "Ta", "Ta", "Ta", "Ta", "Ta", "Ta", "Ta", "Ta", "Ta", "Ta", "Ta", "Ta", "Ta", "Ta", "Ta", "Ta", "Ta", "Ta", "Ta", "Ta", "Ta", "Ta", "Ta", "Ta", "Ta", "Ta", "Ta", "Ta", "Ta", "Ta", "Ta", "Ta", "Ta", "Ta", "Ta", "Ta", "Ta", "Ta", "Ta", "Ta", "Ta", "Ta", "Ta", "Ta", "Ta", "Ta", "Ta", "Ta", "Ta", "Ta", "Ta", "Ta", "Ta", "Ta", "Ta", "Ta", "Ta", "Ta", "Ta", "Ta", "Ta", "Ta", "Ta", "Ta", "Ta", "Ta", "Ta", "Ta", "Ta", "Ta", "Ta", "Ta", "Ta", "Ta", "Ta", "Ta", "Ta", "Ta", "Ta", "Ta", "Ta", "Ta", "Ta", "N"], "cell": [[13.2208, 0.0, 0.0], [0.0, 13.2208, 0.0], [0.0, 0.0, 13.2208]], "positions": [[-0.369473, 0.001288, 0.004481], [1.653245, 1.57476, 1.577953], [-0.019979, 0.001288, 3.308412], [1.653245, 1.652662, 4.937383], [0.023975, 0.001288, 6.614881], [1.653245, 1.652662, 8.29238], [-0.019979, 0.001288, 9.921351], [1.653245, 1.57476, 11.65181], [-0.019979, 3.305218, 0.004481], [1.653245, 4.934189, 1.655856], [0.004939, 3.303342, 3.306535], [1.653245, 4.956724, 4.959917], [0.010785, 3.30037, 6.614881], [1.653245, 4.956724, 8.269845], [0.004939, 3.303342, 9.923228], [1.653245, 4.934189, 11.573907], [0.023975, 6.611688, 0.004481], [1.653245, 8.289186, 1.655856], [0.010785, 6.611688, 3.303563], [1.653245, 8.266652, 4.959917], [0.001343, 6.611688, 6.614881], [1.653245, 8.266652, 8.269845], [0.010785, 6.611688, 9.9262], [1.653245, 8.289186, 11.573907], [-0.019979, 9.918158, 0.004481], [1.653245, 11.648616, 1.577953], [0.004939, 9.920034, 3.306535], [1.653245, 11.570714, 4.937383], [0.010785, 9.923006, 6.614881], [1.653245, 11.570714, 8.29238], [0.004939, 9.920034, 9.923228], [1.653245, 11.648616, 11.65181], [3.675963, 0.001288, 0.004481], [5.025451, 1.696412, 1.699605], [3.32647, 0.001288, 3.308412], [4.948681, 1.656752, 4.970197], [3.282515, 0.001288, 6.614881], [4.948681, 1.656752, 8.259566], [3.32647, 0.001288, 9.921351], [5.025451, 1.696412, 11.530158], [3.32647, 3.305218, 0.004481], [4.948681, 4.967003, 1.659945], [3.301551, 3.303342, 3.306535], [4.948954, 4.959431, 4.962624], [3.295706, 3.30037, 6.614881], [4.948954, 4.959431, 8.267138], [3.301551, 3.303342, 9.923228], [4.948681, 4.967003, 11.569817], [3.282515, 6.611688, 0.004481], [4.948681, 8.256372, 1.659945], [3.295706, 6.611688, 3.303563], [4.948954, 8.263945, 4.962624], [3.305147, 6.611688, 6.614881], [4.948954, 8.263945, 8.267138], [3.295706, 6.611688, 9.9262], [4.948681, 8.256372, 11.569817], [3.32647, 9.918158, 0.004481], [5.025451, 11.526964, 1.699605], [3.301551, 9.920034, 3.306535], [4.948681, 11.566624, 4.970197], [3.295706, 9.923006, 6.614881], [4.948681, 11.566624, 8.259566], [3.301551, 9.920034, 9.923228], [5.025451, 11.526964, 11.530158], [6.673771, 0.001288, 0.004481], [8.263645, 1.678941, 1.682135], [6.625181, 0.001288, 3.339044], [8.263645, 1.651771, 4.980225], [6.600244, 0.001288, 6.614881], [8.263645, 1.651771, 8.249538], [6.625181, 0.001288, 9.890719], [8.263645, 1.678941, 11.547628], [6.625181, 3.335851, 0.004481], [8.263645, 4.977032, 1.654965], [6.616852, 3.3221, 3.325293], [8.263645, 4.965649, 4.968843], [6.605004, 3.309825, 6.614881], [8.263645, 4.965649, 8.26092], [6.616852, 3.3221, 9.90447], [8.263645, 4.977032, 11.574798], [6.600244, 6.611688, 0.004481], [8.263645, 8.246344, 1.654965], [6.605004, 6.611688, 3.313019], [8.263645, 8.257726, 4.968843], [6.599899, 6.611688, 6.614881], [8.263645, 8.257726, 8.26092], [6.605004, 6.611688, 9.916744], [8.263645, 8.246344, 11.574798], [6.625181, 9.887525, 0.004481], [8.263645, 11.544434, 1.682135], [6.616852, 9.901276, 3.325293], [8.263645, 11.571604, 4.980225], [6.605004, 9.91355, 6.614881], [8.263645, 11.571604, 8.249538], [6.616852, 9.901276, 9.90447], [8.263645, 11.544434, 11.547628], [9.853519, 0.001288, 0.004481], [11.501839, 1.696412, 1.699605], [9.902109, 0.001288, 3.339044], [11.578609, 1.656752, 4.970197], [9.927047, 0.001288, 6.614881], [11.578609, 1.656752, 8.259566], [9.902109, 0.001288, 9.890719], [11.501839, 1.696412, 11.530158], [9.902109, 3.335851, 0.004481], [11.578609, 4.967003, 1.659945], [9.910438, 3.3221, 3.325293], [11.578336, 4.959431, 4.962624], [9.922286, 3.309825, 6.614881], [11.578336, 4.959431, 8.267138], [9.910438, 3.3221, 9.90447], [11.578609, 4.967003, 11.569817], [9.927047, 6.611688, 0.004481], [11.578609, 8.256372, 1.659945], [9.922286, 6.611688, 3.313019], [11.578336, 8.263945, 4.962624], [9.927392, 6.611688, 6.614881], [11.578336, 8.263945, 8.267138], [9.922286, 6.611688, 9.916744], [11.578609, 8.256372, 11.569817], [9.902109, 9.887525, 0.004481], [11.501839, 11.526964, 1.699605], [9.910438, 9.901276, 3.325293], [11.578609, 11.566624, 4.970197], [9.922286, 9.91355, 6.614881], [11.578609, 11.566624, 8.259566], [9.910438, 9.901276, 9.90447], [11.501839, 11.526964, 11.530158], [1.653245, 0.001288, 0.004481]]}}, {"cell": "clean Σ11(332) tilt boundary", "k_mesh": [4, 6, 1], "energy_eV": -795537.3763485311, "stress_GPa": [[-1.1712, 0.0, -0.0], [0.0, -0.2354, -0.0], [-0.0, -0.0, 0.5971]], "total_site_moment_bohr_magnetons": 0.0, "start_made_by": "relaxation in the learned potential PET-OMat", "start_angstrom": {"symbols": ["Ta", "Ta", "Ta", "Ta", "Ta", "Ta", "Ta", "Ta", "Ta", "Ta", "Ta", "Ta", "Ta", "Ta", "Ta", "Ta", "Ta", "Ta", "Ta", "Ta", "Ta", "Ta", "Ta", "Ta", "Ta", "Ta", "Ta", "Ta", "Ta", "Ta", "Ta", "Ta", "Ta", "Ta", "Ta", "Ta", "Ta", "Ta", "Ta", "Ta", "Ta", "Ta", "Ta", "Ta", "Ta", "Ta", "Ta", "Ta", "Ta", "Ta", "Ta", "Ta", "Ta", "Ta", "Ta", "Ta", "Ta", "Ta", "Ta", "Ta", "Ta", "Ta", "Ta", "Ta", "Ta", "Ta", "Ta", "Ta", "Ta", "Ta", "Ta", "Ta", "Ta", "Ta", "Ta", "Ta", "Ta", "Ta", "Ta", "Ta"], "cell": [[9.348517, -0.0, 0.0], [0.0, 5.481054, 0.0], [0.0, 0.0, 28.438871]], "positions": [[5.85317, 3.288017, 21.998238], [8.190299, 1.697845, 22.157247], [5.85317, 0.303761, 23.309575], [8.190299, 4.204985, 23.75922], [5.85317, 2.772866, 24.645534], [8.190299, 1.244891, 25.220324], [5.85317, 5.255271, 26.006333], [8.190299, 3.755041, 26.669525], [5.85317, 2.259734, 27.398179], [8.190299, 0.774273, 28.089296], [1.178911, 4.753083, 0.368578], [3.51604, 3.267622, 1.059695], [1.178911, 1.772315, 1.788349], [3.51604, 0.272085, 2.45154], [1.178911, 4.282465, 3.23755], [3.51604, 2.75449, 3.81234], [1.178911, 1.322371, 4.698653], [3.51604, 5.223596, 5.148298], [1.178911, 3.829511, 6.300626], [3.51604, 2.239339, 6.459635], [5.85317, 0.54749, 20.679071], [3.51604, 4.438372, 20.520062], [5.85317, 3.044288, 19.367734], [3.51604, 1.464458, 18.918089], [5.85317, 0.032339, 18.031776], [3.51604, 3.985418, 17.456985], [5.85317, 2.514744, 16.670976], [3.51604, 1.014514, 16.007784], [5.85317, 5.000261, 15.27913], [3.51604, 3.5148, 14.588013], [5.85317, 2.012556, 13.86986], [3.51604, 0.527095, 13.178743], [5.85317, 4.512842, 12.450089], [3.51604, 3.012612, 11.786898], [5.85317, 1.541938, 11.000888], [3.51604, 5.495017, 10.426098], [5.85317, 4.062898, 9.539785], [3.51604, 2.483068, 9.09014], [5.85317, 1.088984, 7.937812], [3.51604, 4.979866, 7.778803], [1.178911, 3.288017, 21.998238], [3.51604, 1.697845, 22.157247], [1.178911, 0.303761, 23.309575], [3.51604, 4.204985, 23.75922], [1.178911, 2.772866, 24.645534], [3.51604, 1.244891, 25.220324], [1.178911, 5.255271, 26.006333], [3.51604, 3.755041, 26.669525], [1.178911, 2.259734, 27.398179], [3.51604, 0.774273, 28.089296], [5.85317, 4.753083, 0.368578], [8.190299, 3.267622, 1.059695], [5.85317, 1.772315, 1.788349], [8.190299, 0.272085, 2.45154], [5.85317, 4.282465, 3.23755], [8.190299, 2.75449, 3.81234], [5.85317, 1.322371, 4.698653], [8.190299, 5.223596, 5.148298], [5.85317, 3.829511, 6.300626], [8.190299, 2.239339, 6.459635], [1.178911, 0.54749, 20.679071], [8.190299, 4.438372, 20.520062], [1.178911, 3.044288, 19.367734], [8.190299, 1.464458, 18.918089], [1.178911, 0.032339, 18.031776], [8.190299, 3.985418, 17.456985], [1.178911, 2.514744, 16.670976], [8.190299, 1.014514, 16.007784], [1.178911, 5.000261, 15.27913], [8.190299, 3.5148, 14.588013], [1.178911, 2.012556, 13.86986], [8.190299, 0.527095, 13.178743], [1.178911, 4.512842, 12.450089], [8.190299, 3.012612, 11.786898], [1.178911, 1.541938, 11.000888], [8.190299, 5.495017, 10.426098], [1.178911, 4.062898, 9.539785], [8.190299, 2.483068, 9.09014], [1.178911, 1.088984, 7.937812], [8.190299, 4.979866, 7.778803]]}, "relaxed_by_dft_angstrom": {"symbols": ["Ta", "Ta", "Ta", "Ta", "Ta", "Ta", "Ta", "Ta", "Ta", "Ta", "Ta", "Ta", "Ta", "Ta", "Ta", "Ta", "Ta", "Ta", "Ta", "Ta", "Ta", "Ta", "Ta", "Ta", "Ta", "Ta", "Ta", "Ta", "Ta", "Ta", "Ta", "Ta", "Ta", "Ta", "Ta", "Ta", "Ta", "Ta", "Ta", "Ta", "Ta", "Ta", "Ta", "Ta", "Ta", "Ta", "Ta", "Ta", "Ta", "Ta", "Ta", "Ta", "Ta", "Ta", "Ta", "Ta", "Ta", "Ta", "Ta", "Ta", "Ta", "Ta", "Ta", "Ta", "Ta", "Ta", "Ta", "Ta", "Ta", "Ta", "Ta", "Ta", "Ta", "Ta", "Ta", "Ta", "Ta", "Ta", "Ta", "Ta"], "cell": [[9.348517, 0.0, 0.0], [0.0, 5.481054, 0.0], [0.0, 0.0, 28.438871]], "positions": [[5.85317, 3.276907, 22.007312], [8.190299, 1.690925, 22.125969], [5.85317, 0.286751, 23.280063], [8.190299, 4.209502, 23.778379], [5.85317, 2.76092, 24.634595], [8.190299, 1.24872, 25.24678], [5.85317, 5.25203, 25.992654], [8.190299, 3.761861, 26.69059], [5.85317, 2.259478, 27.392755], [8.190299, 0.776285, 28.102519], [1.178911, 4.751072, 0.355355], [3.51604, 3.267878, 1.065118], [1.178911, 1.765496, 1.767283], [3.51604, 0.275326, 2.46522], [1.178911, 4.278636, 3.211094], [3.51604, 2.766436, 3.823278], [1.178911, 1.317854, 4.679494], [3.51604, 5.240605, 5.17781], [1.178911, 3.836431, 6.331905], [3.51604, 2.250449, 6.450561], [5.85317, 0.53638, 20.669997], [3.51604, 4.431452, 20.55134], [5.85317, 3.027278, 19.397246], [3.51604, 1.468975, 18.89893], [5.85317, 0.020393, 18.042714], [3.51604, 3.989247, 17.430529], [5.85317, 2.511503, 16.684655], [3.51604, 1.021334, 15.986719], [5.85317, 5.000005, 15.284554], [3.51604, 3.516812, 14.57479], [5.85317, 2.010545, 13.883083], [3.51604, 0.527351, 13.17332], [5.85317, 4.506023, 12.471155], [3.51604, 3.015853, 11.773218], [5.85317, 1.538109, 11.027344], [3.51604, 5.506963, 10.41516], [5.85317, 4.058381, 9.558944], [3.51604, 2.500078, 9.060628], [5.85317, 1.095904, 7.906533], [3.51604, 4.990976, 7.787877], [1.178911, 3.276907, 22.007312], [3.51604, 1.690925, 22.125969], [1.178911, 0.286751, 23.280063], [3.51604, 4.209502, 23.778379], [1.178911, 2.76092, 24.634595], [3.51604, 1.24872, 25.24678], [1.178911, 5.25203, 25.992654], [3.51604, 3.761861, 26.69059], [1.178911, 2.259478, 27.392755], [3.51604, 0.776285, 28.102519], [5.85317, 4.751072, 0.355355], [8.190299, 3.267878, 1.065118], [5.85317, 1.765496, 1.767283], [8.190299, 0.275326, 2.46522], [5.85317, 4.278636, 3.211094], [8.190299, 2.766436, 3.823278], [5.85317, 1.317854, 4.679494], [8.190299, 5.240605, 5.17781], [5.85317, 3.836431, 6.331905], [8.190299, 2.250449, 6.450561], [1.178911, 0.53638, 20.669997], [8.190299, 4.431452, 20.55134], [1.178911, 3.027278, 19.397246], [8.190299, 1.468975, 18.89893], [1.178911, 0.020393, 18.042714], [8.190299, 3.989247, 17.430529], [1.178911, 2.511503, 16.684655], [8.190299, 1.021334, 15.986719], [1.178911, 5.000005, 15.284554], [8.190299, 3.516812, 14.57479], [1.178911, 2.010545, 13.883083], [8.190299, 0.527351, 13.17332], [1.178911, 4.506023, 12.471155], [8.190299, 3.015853, 11.773218], [1.178911, 1.538109, 11.027344], [8.190299, 5.506963, 10.41516], [1.178911, 4.058381, 9.558944], [8.190299, 2.500078, 9.060628], [1.178911, 1.095904, 7.906533], [8.190299, 4.990976, 7.787877]]}}, {"cell": "Σ11(332) tilt boundary with one N", "site": "interstitial, with like sites only 2.18 Å apart, 6 neighbours at 2.10–2.18 Å and the next at 3.64", "energy_from_the_grain_eV": -0.553, "k_mesh": [4, 6, 1], "energy_eV": -795925.7009164, "stress_GPa": [[-2.0247, -0.0795, -0.1098], [-0.0795, -0.7224, -0.0809], [-0.1098, -0.0809, -0.2438]], "total_site_moment_bohr_magnetons": 0.0, "start_made_by": "relaxation in the learned potential PET-OMat", "start_angstrom": {"symbols": ["Ta", "Ta", "Ta", "Ta", "Ta", "Ta", "Ta", "Ta", "Ta", "Ta", "Ta", "Ta", "Ta", "Ta", "Ta", "Ta", "Ta", "Ta", "Ta", "Ta", "Ta", "Ta", "Ta", "Ta", "Ta", "Ta", "Ta", "Ta", "Ta", "Ta", "Ta", "Ta", "Ta", "Ta", "Ta", "Ta", "Ta", "Ta", "Ta", "Ta", "Ta", "Ta", "Ta", "Ta", "Ta", "Ta", "Ta", "Ta", "Ta", "Ta", "Ta", "Ta", "Ta", "Ta", "Ta", "Ta", "Ta", "Ta", "Ta", "Ta", "Ta", "Ta", "Ta", "Ta", "Ta", "Ta", "Ta", "Ta", "Ta", "Ta", "Ta", "Ta", "Ta", "Ta", "Ta", "Ta", "Ta", "Ta", "Ta", "Ta", "N"], "cell": [[9.348517, 0.0, 0.0], [0.0, 5.481054, 0.0], [0.0, 0.0, 28.438871]], "positions": [[5.891941, 3.312324, 22.095721], [8.172162, 1.730945, 21.972336], [5.797741, 0.5554, 23.40494], [8.218508, 4.50068, 23.515884], [6.067461, 3.115306, 24.836978], [8.231059, 1.435879, 25.243534], [5.87461, 5.556841, 26.10252], [8.230651, 3.996867, 26.694532], [5.882673, 2.522399, 27.496094], [8.230174, 1.017032, 28.147599], [1.196571, 4.994229, 0.379598], [3.533875, 3.520968, 1.102944], [1.201753, 2.003791, 1.786498], [3.532726, 0.532381, 2.523471], [1.198235, 4.509601, 3.204076], [3.530941, 3.026694, 3.906583], [1.19618, 1.539329, 4.659706], [3.531719, 5.515866, 5.282741], [1.19544, 4.073134, 6.167631], [3.532833, 2.499396, 6.578248], [5.855976, 0.302122, 20.77012], [3.481663, 4.246233, 20.380467], [5.794292, 2.760188, 19.472401], [3.472253, 1.246623, 18.82837], [5.809755, -0.238131, 18.0914], [3.474279, 3.762475, 17.396338], [5.812968, 2.255449, 16.711548], [3.478016, 0.780871, 15.978144], [5.815287, 4.749665, 15.290849], [3.482146, 3.267275, 14.581958], [5.821553, 1.76658, 13.882981], [3.486867, 0.269749, 13.201882], [5.827814, 4.271371, 12.444234], [3.491695, 2.755193, 11.837246], [5.833952, 1.314577, 10.990703], [3.499185, 5.232476, 10.508084], [5.847651, 3.823873, 9.382076], [3.51104, 2.256634, 9.183331], [5.862974, 1.099668, 7.704474], [3.524866, 4.996727, 7.905152], [1.193669, 3.312331, 22.084664], [3.461477, 1.657468, 21.833436], [1.2298, 0.5049, 23.35564], [3.533829, 4.284559, 23.775698], [1.163856, 3.001206, 24.700653], [3.538279, 1.50714, 25.20017], [1.215179, 5.487928, 26.037945], [3.54979, 4.007502, 26.721901], [1.216339, 2.498349, 27.423973], [3.531569, 1.012659, 28.144425], [5.882635, 5.011578, 0.416033], [8.22124, 3.51431, 1.110704], [5.874628, 2.010057, 1.808967], [8.215465, 0.530771, 2.521382], [5.872002, 4.512664, 3.216123], [8.213141, 3.027357, 3.906892], [5.870991, 1.541349, 4.666172], [8.210633, 5.515516, 5.28376], [5.869311, 4.074569, 6.171496], [8.209387, 2.499345, 6.577922], [1.076689, 0.305579, 20.747949], [8.151932, 4.180389, 20.328405], [1.154544, 2.761066, 19.463276], [8.146652, 1.252059, 18.844206], [1.13341, -0.237346, 18.080925], [8.148865, 3.755724, 17.380915], [1.138023, 2.256695, 16.701873], [8.149993, 0.778508, 15.978737], [1.14312, 4.7502, 15.286983], [8.154716, 3.266958, 14.581679], [1.147932, 1.767291, 13.880365], [8.15983, 0.270037, 13.2019], [1.153666, 4.271835, 12.442386], [8.165213, 2.754896, 11.837028], [1.159887, 1.314236, 10.989049], [8.17222, 5.232617, 10.508778], [1.17343, 3.82398, 9.381115], [8.185648, 2.256604, 9.183166], [1.188724, 1.099676, 7.700543], [8.200504, 4.99672, 7.905736], [4.593191, 2.375052, 23.505925]]}, "relaxed_by_dft_angstrom": {"symbols": ["Ta", "Ta", "Ta", "Ta", "Ta", "Ta", "Ta", "Ta", "Ta", "Ta", "Ta", "Ta", "Ta", "Ta", "Ta", "Ta", "Ta", "Ta", "Ta", "Ta", "Ta", "Ta", "Ta", "Ta", "Ta", "Ta", "Ta", "Ta", "Ta", "Ta", "Ta", "Ta", "Ta", "Ta", "Ta", "Ta", "Ta", "Ta", "Ta", "Ta", "Ta", "Ta", "Ta", "Ta", "Ta", "Ta", "Ta", "Ta", "Ta", "Ta", "Ta", "Ta", "Ta", "Ta", "Ta", "Ta", "Ta", "Ta", "Ta", "Ta", "Ta", "Ta", "Ta", "Ta", "Ta", "Ta", "Ta", "Ta", "Ta", "Ta", "Ta", "Ta", "Ta", "Ta", "Ta", "Ta", "Ta", "Ta", "Ta", "Ta", "N"], "cell": [[9.348517, 0.0, 0.0], [0.0, 5.481054, 0.0], [0.0, 0.0, 28.438871]], "positions": [[5.918569, 3.315087, 22.082598], [8.178609, 1.709409, 21.990705], [5.827347, 0.6135, 23.446962], [8.221984, 4.482961, 23.506582], [6.075326, 3.151758, 24.857587], [8.239267, 1.447154, 25.236527], [5.884889, 5.560257, 26.120373], [8.226582, 3.99626, 26.70373], [5.88798, 2.526094, 27.512771], [8.221139, 1.021294, 28.15262], [1.194575, 4.996054, 0.384355], [3.533477, 3.519325, 1.110829], [1.204237, 2.006046, 1.794665], [3.53089, 0.525599, 2.514746], [1.199114, 4.501639, 3.205889], [3.531111, 3.01573, 3.908051], [1.200193, 1.534105, 4.648939], [3.534889, 5.508346, 5.260841], [1.193664, 4.057075, 6.115403], [3.52966, 2.502008, 6.615468], [5.839849, 0.282408, 20.802811], [3.478282, 4.217025, 20.311535], [5.807475, 2.748639, 19.445588], [3.468936, 1.236468, 18.825237], [5.807479, -0.239836, 18.093226], [3.474271, 3.762024, 17.401585], [5.815852, 2.251668, 16.700928], [3.479365, 0.775645, 15.986744], [5.815277, 4.749309, 15.297983], [3.482681, 3.26765, 14.587568], [5.820555, 1.767593, 13.888558], [3.485428, 0.277111, 13.193444], [5.823444, 4.279809, 12.447684], [3.488243, 2.768241, 11.83942], [5.829821, 1.318618, 10.981958], [3.492119, 5.240106, 10.487701], [5.839977, 3.83751, 9.336791], [3.503995, 2.250962, 9.219028], [5.856049, 1.09791, 7.762797], [3.518955, 4.995069, 7.883526], [1.177521, 3.291526, 22.086504], [3.469325, 1.66449, 21.897902], [1.223056, 0.519201, 23.393323], [3.555243, 4.279394, 23.692206], [1.18478, 3.009213, 24.7081], [3.553773, 1.518735, 25.170613], [1.198389, 5.485185, 26.039426], [3.548047, 4.008716, 26.703484], [1.208702, 2.497715, 27.421612], [3.532194, 1.017834, 28.141346], [5.874786, 5.011406, 0.432134], [8.217057, 3.513527, 1.126945], [5.873369, 2.009905, 1.826749], [8.218585, 0.52649, 2.516053], [5.872648, 4.507481, 3.22218], [8.215414, 3.016074, 3.914287], [5.8729, 1.539464, 4.655213], [8.213265, 5.507032, 5.266627], [5.866984, 4.057578, 6.121068], [8.207976, 2.502521, 6.617709], [1.081156, 0.287016, 20.782257], [8.144496, 4.189672, 20.283746], [1.142067, 2.762911, 19.450901], [8.148291, 1.24374, 18.823875], [1.13285, -0.232237, 18.083719], [8.149957, 3.761366, 17.386655], [1.140089, 2.25773, 16.693808], [8.154281, 0.774447, 15.980823], [1.143576, 4.750485, 15.292138], [8.156902, 3.268078, 14.586118], [1.147396, 1.765678, 13.885859], [8.158537, 0.276536, 13.190971], [1.151391, 4.278718, 12.445799], [8.160953, 2.76751, 11.838865], [1.156165, 1.317182, 10.979439], [8.165836, 5.241692, 10.4885], [1.167667, 3.837089, 9.336283], [8.1772, 2.251451, 9.219718], [1.182511, 1.097299, 7.762126], [8.194361, 4.992992, 7.887796], [4.601644, 2.376538, 23.515655]]}}, {"cell": "Σ11(332) tilt boundary with one N", "site": "interstitial, with like sites only 2.31 Å apart, 6 neighbours at 2.02–2.25 Å and the next at 3.61", "energy_from_the_grain_eV": 0.008, "k_mesh": [4, 6, 1], "energy_eV": -795925.1393728313, "stress_GPa": [[-2.3173, -0.2458, 0.252], [-0.2458, -0.797, 0.0927], [0.252, 0.0927, -0.2824]], "total_site_moment_bohr_magnetons": 0.0, "start_made_by": "relaxation in the learned potential PET-OMat", "start_angstrom": {"symbols": ["Ta", "Ta", "Ta", "Ta", "Ta", "Ta", "Ta", "Ta", "Ta", "Ta", "Ta", "Ta", "Ta", "Ta", "Ta", "Ta", "Ta", "Ta", "Ta", "Ta", "Ta", "Ta", "Ta", "Ta", "Ta", "Ta", "Ta", "Ta", "Ta", "Ta", "Ta", "Ta", "Ta", "Ta", "Ta", "Ta", "Ta", "Ta", "Ta", "Ta", "Ta", "Ta", "Ta", "Ta", "Ta", "Ta", "Ta", "Ta", "Ta", "Ta", "Ta", "Ta", "Ta", "Ta", "Ta", "Ta", "Ta", "Ta", "Ta", "Ta", "Ta", "Ta", "Ta", "Ta", "Ta", "Ta", "Ta", "Ta", "Ta", "Ta", "Ta", "Ta", "Ta", "Ta", "Ta", "Ta", "Ta", "Ta", "Ta", "Ta", "N"], "cell": [[9.348517, 0.0, 0.0], [0.0, 5.481054, 0.0], [0.0, 0.0, 28.438871]], "positions": [[5.844005, 3.276627, 22.036749], [8.179645, 1.693117, 22.11893], [5.860445, 0.297466, 23.300828], [8.200702, 4.224275, 23.780329], [5.872103, 2.773352, 24.653112], [8.207401, 1.260455, 25.253932], [5.875769, 5.26697, 26.003744], [8.214817, 3.776517, 26.693081], [5.880737, 2.276232, 27.398298], [8.222435, 0.792269, 28.100831], [1.216664, 4.770951, 0.364893], [3.553371, 3.288796, 1.06837], [1.225994, 1.785453, 1.776885], [3.560109, 0.297119, 2.471956], [1.235496, 4.300912, 3.213876], [3.564439, 2.794971, 3.822316], [1.245635, 1.323856, 4.697674], [3.602769, 5.271487, 5.194089], [1.265736, 3.870487, 6.341212], [3.580158, 2.291543, 6.44699], [5.822258, 0.507678, 20.697905], [3.478846, 4.401442, 20.5789], [5.802765, 2.987894, 19.431393], [3.460621, 1.432767, 18.946969], [5.801556, -0.025272, 18.067233], [3.451268, 3.939056, 17.489583], [5.796563, 2.475617, 16.711059], [3.450155, 0.97271, 16.10213], [5.779444, 4.943878, 15.299651], [3.453516, 3.397361, 14.662509], [5.785476, 1.942144, 13.825606], [3.267316, 0.377092, 13.412948], [5.821677, 4.560352, 12.450867], [3.54984, 2.922604, 11.825295], [6.057662, 1.632136, 10.76905], [3.556571, 5.535784, 10.505445], [5.927386, 4.154382, 9.488575], [3.604443, 2.54892, 9.058479], [5.94897, 1.122975, 7.737225], [3.587046, 5.031302, 7.813718], [1.164954, 3.277486, 22.054776], [3.507105, 1.690489, 22.129141], [1.194588, 0.301477, 23.31707], [3.528233, 4.217022, 23.792356], [1.1976, 2.775898, 24.664656], [3.535118, 1.260374, 25.258518], [1.202864, 5.26898, 26.013528], [3.541346, 3.777317, 26.70029], [1.209024, 2.277796, 27.406376], [3.546922, 0.793868, 28.1095], [5.886716, 4.77036, 0.355307], [8.230043, 3.285755, 1.055984], [5.893085, 1.786962, 1.757371], [8.237266, 0.293274, 2.449484], [5.901434, 4.302906, 3.201962], [8.247149, 2.786987, 3.795239], [5.910638, 1.356561, 4.642428], [8.232241, 5.261147, 5.147231], [5.934322, 3.862864, 6.317144], [8.297719, 2.277374, 6.400875], [1.131873, 0.496777, 20.719474], [8.146496, 4.394924, 20.534966], [1.111074, 2.979882, 19.454482], [8.129942, 1.43257, 18.90826], [1.10103, -0.03024, 18.103229], [8.126904, 3.951317, 17.439218], [1.090396, 2.457816, 16.751253], [8.099682, 0.985402, 15.999233], [1.104244, 4.949879, 15.335388], [8.10793, 3.484703, 14.580918], [1.070747, 1.989215, 13.951498], [8.155626, 0.508791, 13.168954], [1.120483, 4.447287, 12.492117], [8.219827, 3.029338, 11.764343], [1.214514, 1.522698, 11.083389], [8.296148, 5.515053, 10.377474], [1.260329, 4.053811, 9.585484], [8.276852, 2.545161, 9.009817], [1.291801, 1.132776, 7.989063], [8.320646, 5.035864, 7.73903], [4.721294, 1.014475, 12.134534]]}, "relaxed_by_dft_angstrom": {"symbols": ["Ta", "Ta", "Ta", "Ta", "Ta", "Ta", "Ta", "Ta", "Ta", "Ta", "Ta", "Ta", "Ta", "Ta", "Ta", "Ta", "Ta", "Ta", "Ta", "Ta", "Ta", "Ta", "Ta", "Ta", "Ta", "Ta", "Ta", "Ta", "Ta", "Ta", "Ta", "Ta", "Ta", "Ta", "Ta", "Ta", "Ta", "Ta", "Ta", "Ta", "Ta", "Ta", "Ta", "Ta", "Ta", "Ta", "Ta", "Ta", "Ta", "Ta", "Ta", "Ta", "Ta", "Ta", "Ta", "Ta", "Ta", "Ta", "Ta", "Ta", "Ta", "Ta", "Ta", "Ta", "Ta", "Ta", "Ta", "Ta", "Ta", "Ta", "Ta", "Ta", "Ta", "Ta", "Ta", "Ta", "Ta", "Ta", "Ta", "Ta", "N"], "cell": [[9.348517, 0.0, 0.0], [0.0, 5.481054, 0.0], [0.0, 0.0, 28.438871]], "positions": [[5.845064, 3.269911, 22.031139], [8.176723, 1.687318, 22.122521], [5.868209, 0.291733, 23.300312], [8.202826, 4.217292, 23.78174], [5.878087, 2.770222, 24.649551], [8.214259, 1.257728, 25.252692], [5.884242, 5.264728, 26.00257], [8.222203, 3.775474, 26.694274], [5.887232, 2.273819, 27.397374], [8.228738, 0.79225, 28.102048], [1.222937, 4.770544, 0.364447], [3.558977, 3.288903, 1.069947], [1.228922, 1.785828, 1.773073], [3.56219, 0.296925, 2.474789], [1.23507, 4.299478, 3.215558], [3.569962, 2.793803, 3.825222], [1.24885, 1.332074, 4.685012], [3.589435, 5.270769, 5.193051], [1.261285, 3.859275, 6.353842], [3.58599, 2.287806, 6.45033], [5.817975, 0.511059, 20.695948], [3.479638, 4.404388, 20.569207], [5.804508, 2.992313, 19.427635], [3.461222, 1.444149, 18.945774], [5.801301, -0.018197, 18.065814], [3.453177, 3.945467, 17.494125], [5.791752, 2.472967, 16.707141], [3.445268, 0.967309, 16.106822], [5.782134, 4.943118, 15.301851], [3.446208, 3.407816, 14.672002], [5.776251, 1.953789, 13.818257], [3.262149, 0.384466, 13.415238], [5.802939, 4.580064, 12.439487], [3.54647, 2.918446, 11.824994], [6.058819, 1.627843, 10.766519], [3.565097, 5.535309, 10.494776], [5.924054, 4.135843, 9.492959], [3.583675, 2.542264, 9.063656], [5.942323, 1.125362, 7.78543], [3.586626, 5.024141, 7.806278], [1.167217, 3.270583, 22.050923], [3.506815, 1.68687, 22.137777], [1.197578, 0.29763, 23.318697], [3.532474, 4.216059, 23.789288], [1.205399, 2.773076, 24.662996], [3.54195, 1.258251, 25.257433], [1.211391, 5.266118, 26.013392], [3.550238, 3.776553, 26.69914], [1.215974, 2.275932, 27.404596], [3.55491, 0.793866, 28.109043], [5.891476, 4.769488, 0.35531], [8.235475, 3.286694, 1.058858], [5.897654, 1.785345, 1.760833], [8.241116, 0.294071, 2.450987], [5.904508, 4.300358, 3.200572], [8.246471, 2.784695, 3.799785], [5.910253, 1.346101, 4.648313], [8.244442, 5.263286, 5.14222], [5.931467, 3.868329, 6.298909], [8.28513, 2.278181, 6.412975], [1.132484, 0.495793, 20.721748], [8.149013, 4.400109, 20.543421], [1.111178, 2.983902, 19.453355], [8.132473, 1.435293, 18.906361], [1.104503, -0.025687, 18.108321], [8.127737, 3.949689, 17.439553], [1.094521, 2.45295, 16.753664], [8.099046, 0.977674, 15.997221], [1.093453, 4.943622, 15.339889], [8.106955, 3.482558, 14.589264], [1.068349, 1.991876, 13.951927], [8.163174, 0.512145, 13.174238], [1.122321, 4.451504, 12.488903], [8.218259, 3.04166, 11.771091], [1.193992, 1.53845, 11.067018], [8.289302, 5.510608, 10.37367], [1.251906, 4.067211, 9.589752], [8.292402, 2.548575, 9.022523], [1.275184, 1.121666, 7.939064], [8.298969, 5.038655, 7.731511], [4.708071, 1.022539, 12.136052]]}}, {"cell": "clean Σ5(310) tilt boundary", "k_mesh": [3, 3, 2], "energy_eV": -1073966.1591123475, "stress_GPa": [[4.445, -0.6152, -0.0], [-0.6152, 2.4712, -0.0], [-0.0, -0.0, -0.3537]], "total_site_moment_bohr_magnetons": 0.0, "start_made_by": "relaxation in the learned potential PET-OMat", "start_angstrom": {"symbols": ["Ta", "Ta", "Ta", "Ta", "Ta", "Ta", "Ta", "Ta", "Ta", "Ta", "Ta", "Ta", "Ta", "Ta", "Ta", "Ta", "Ta", "Ta", "Ta", "Ta", "Ta", "Ta", "Ta", "Ta", "Ta", "Ta", "Ta", "Ta", "Ta", "Ta", "Ta", "Ta", "Ta", "Ta", "Ta", "Ta", "Ta", "Ta", "Ta", "Ta", "Ta", "Ta", "Ta", "Ta", "Ta", "Ta", "Ta", "Ta", "Ta", "Ta", "Ta", "Ta", "Ta", "Ta", "Ta", "Ta", "Ta", "Ta", "Ta", "Ta", "Ta", "Ta", "Ta", "Ta", "Ta", "Ta", "Ta", "Ta", "Ta", "Ta", "Ta", "Ta", "Ta", "Ta", "Ta", "Ta", "Ta", "Ta", "Ta", "Ta", "Ta", "Ta", "Ta", "Ta", "Ta", "Ta", "Ta", "Ta", "Ta", "Ta", "Ta", "Ta", "Ta", "Ta", "Ta", "Ta", "Ta", "Ta", "Ta", "Ta", "Ta", "Ta", "Ta", "Ta", "Ta", "Ta", "Ta", "Ta"], "cell": [[9.9156, 0.0, 0.0], [0.0, 10.45196, 0.0], [0.0, 0.0, 19.384134]], "positions": [[1.905677, 3.169323, 15.113275], [3.270764, 1.072866, 16.340495], [3.306898, 4.195458, 17.277204], [1.675744, 2.128927, 18.342843], [9.922451, 0.007897, 19.390489], [3.295758, 3.112848, 1.054], [1.664604, 1.046316, 2.11964], [1.700738, 4.168909, 3.056348], [3.065825, 2.072451, 4.283569], [1.079377, 0.556333, 13.975636], [4.097064, 3.685856, 12.748415], [2.480598, 1.582468, 11.811707], [2.502044, 4.741917, 10.746067], [0.833151, 2.620887, 9.698422], [2.469458, 0.499858, 8.650776], [2.490904, 3.659306, 7.585136], [0.874438, 1.555919, 6.648428], [3.892125, 4.685441, 5.421208], [3.558277, 8.395303, 15.113275], [4.923364, 6.298846, 16.340495], [4.959498, 9.421438, 17.277204], [3.328344, 7.354907, 18.342843], [1.659451, 5.233877, 19.390489], [4.948358, 8.338828, 1.054], [3.317204, 6.272296, 2.11964], [3.353338, 9.394889, 3.056348], [4.718425, 7.298431, 4.283569], [2.731977, 5.782313, 13.975636], [5.749664, 8.911836, 12.748415], [4.133198, 6.808448, 11.811707], [4.154644, 9.967897, 10.746067], [2.485751, 7.846867, 9.698422], [4.122058, 5.725838, 8.650776], [4.143504, 8.885286, 7.585136], [2.527038, 6.781899, 6.648428], [5.544725, 9.911421, 5.421208], [5.210877, 3.169323, 15.113275], [6.575964, 1.072866, 16.340495], [6.612098, 4.195458, 17.277204], [4.980944, 2.128927, 18.342843], [3.312051, 0.007897, 19.390489], [6.600958, 3.112848, 1.054], [4.969804, 1.046316, 2.11964], [5.005938, 4.168909, 3.056348], [6.371025, 2.072451, 4.283569], [4.384577, 0.556333, 13.975636], [7.402264, 3.685856, 12.748415], [5.785798, 1.582468, 11.811707], [5.807244, 4.741917, 10.746067], [4.138351, 2.620887, 9.698422], [5.774658, 0.499858, 8.650776], [5.796104, 3.659306, 7.585136], [4.179638, 1.555919, 6.648428], [7.197325, 4.685441, 5.421208], [6.863477, 8.395303, 15.113275], [8.228564, 6.298846, 16.340495], [8.264698, 9.421438, 17.277204], [6.633544, 7.354907, 18.342843], [4.964651, 5.233877, 19.390489], [8.253558, 8.338828, 1.054], [6.622404, 6.272296, 2.11964], [6.658538, 9.394889, 3.056348], [8.023625, 7.298431, 4.283569], [6.037177, 5.782313, 13.975636], [9.054864, 8.911836, 12.748415], [7.438398, 6.808448, 11.811707], [7.459844, 9.967897, 10.746067], [5.790951, 7.846867, 9.698422], [7.427258, 5.725838, 8.650776], [7.448704, 8.885286, 7.585136], [5.832238, 6.781899, 6.648428], [8.849925, 9.911421, 5.421208], [8.516077, 3.169323, 15.113275], [9.881164, 1.072866, 16.340495], [9.917298, 4.195458, 17.277204], [8.286144, 2.128927, 18.342843], [6.617251, 0.007897, 19.390489], [9.906158, 3.112848, 1.054], [8.275004, 1.046316, 2.11964], [8.311138, 4.168909, 3.056348], [9.676225, 2.072451, 4.283569], [7.689777, 0.556333, 13.975636], [0.791864, 3.685856, 12.748415], [9.090998, 1.582468, 11.811707], [9.112444, 4.741917, 10.746067], [7.443551, 2.620887, 9.698422], [9.079858, 0.499858, 8.650776], [9.101304, 3.659306, 7.585136], [7.484838, 1.555919, 6.648428], [0.586925, 4.685441, 5.421208], [0.253077, 8.395303, 15.113275], [1.618164, 6.298846, 16.340495], [1.654298, 9.421438, 17.277204], [0.023144, 7.354907, 18.342843], [8.269851, 5.233877, 19.390489], [1.643158, 8.338828, 1.054], [9.927604, 6.272296, 2.11964], [0.048138, 9.394889, 3.056348], [1.413225, 7.298431, 4.283569], [9.342377, 5.782313, 13.975636], [2.444464, 8.911836, 12.748415], [0.827998, 6.808448, 11.811707], [0.849444, 9.967897, 10.746067], [9.096151, 7.846867, 9.698422], [0.816858, 5.725838, 8.650776], [0.838304, 8.885286, 7.585136], [9.137438, 6.781899, 6.648428], [2.239525, 9.911421, 5.421208]]}, "relaxed_by_dft_angstrom": {"symbols": ["Ta", "Ta", "Ta", "Ta", "Ta", "Ta", "Ta", "Ta", "Ta", "Ta", "Ta", "Ta", "Ta", "Ta", "Ta", "Ta", "Ta", "Ta", "Ta", "Ta", "Ta", "Ta", "Ta", "Ta", "Ta", "Ta", "Ta", "Ta", "Ta", "Ta", "Ta", "Ta", "Ta", "Ta", "Ta", "Ta", "Ta", "Ta", "Ta", "Ta", "Ta", "Ta", "Ta", "Ta", "Ta", "Ta", "Ta", "Ta", "Ta", "Ta", "Ta", "Ta", "Ta", "Ta", "Ta", "Ta", "Ta", "Ta", "Ta", "Ta", "Ta", "Ta", "Ta", "Ta", "Ta", "Ta", "Ta", "Ta", "Ta", "Ta", "Ta", "Ta", "Ta", "Ta", "Ta", "Ta", "Ta", "Ta", "Ta", "Ta", "Ta", "Ta", "Ta", "Ta", "Ta", "Ta", "Ta", "Ta", "Ta", "Ta", "Ta", "Ta", "Ta", "Ta", "Ta", "Ta", "Ta", "Ta", "Ta", "Ta", "Ta", "Ta", "Ta", "Ta", "Ta", "Ta", "Ta", "Ta"], "cell": [[9.9156, 0.0, 0.0], [0.0, 10.45196, 0.0], [0.0, 0.0, 19.384134]], "positions": [[1.894236, 3.07881, 15.076923], [3.283706, 1.064273, 16.367725], [3.313852, 4.16955, 17.258926], [1.668382, 2.124021, 18.364263], [9.922451, 0.007897, 19.390489], [3.30312, 3.117753, 1.03258], [1.65765, 1.072225, 2.137918], [1.687796, 4.177501, 3.029118], [3.077266, 2.162964, 4.31992], [1.067936, 0.46582, 14.011987], [4.110006, 3.677263, 12.721185], [2.487552, 1.55656, 11.829985], [2.494682, 4.737011, 10.724647], [0.833151, 2.620887, 9.698422], [2.47682, 0.504763, 8.672196], [2.48395, 3.685215, 7.566859], [0.861496, 1.564511, 6.675658], [3.903566, 4.775954, 5.384856], [3.546836, 8.30479, 15.076923], [4.936306, 6.290253, 16.367725], [4.966452, 9.39553, 17.258926], [3.320982, 7.350001, 18.364263], [1.659451, 5.233877, 19.390489], [4.95572, 8.343733, 1.03258], [3.31025, 6.298205, 2.137918], [3.340396, 9.403481, 3.029118], [4.729866, 7.388944, 4.31992], [2.720536, 5.6918, 14.011987], [5.762606, 8.903243, 12.721185], [4.140152, 6.78254, 11.829985], [4.147282, 9.962991, 10.724647], [2.485751, 7.846867, 9.698422], [4.12942, 5.730743, 8.672196], [4.13655, 8.911195, 7.566859], [2.514096, 6.790491, 6.675658], [5.556166, 10.001934, 5.384856], [5.199436, 3.07881, 15.076923], [6.588906, 1.064273, 16.367725], [6.619052, 4.16955, 17.258926], [4.973582, 2.124021, 18.364263], [3.312051, 0.007897, 19.390489], [6.60832, 3.117753, 1.03258], [4.96285, 1.072225, 2.137918], [4.992996, 4.177501, 3.029118], [6.382466, 2.162964, 4.31992], [4.373136, 0.46582, 14.011987], [7.415206, 3.677263, 12.721185], [5.792752, 1.55656, 11.829985], [5.799882, 4.737011, 10.724647], [4.138351, 2.620887, 9.698422], [5.78202, 0.504763, 8.672196], [5.78915, 3.685215, 7.566859], [4.166696, 1.564511, 6.675658], [7.208766, 4.775954, 5.384856], [6.852036, 8.30479, 15.076923], [8.241506, 6.290253, 16.367725], [8.271652, 9.39553, 17.258926], [6.626182, 7.350001, 18.364263], [4.964651, 5.233877, 19.390489], [8.26092, 8.343733, 1.03258], [6.61545, 6.298205, 2.137918], [6.645596, 9.403481, 3.029118], [8.035066, 7.388944, 4.31992], [6.025736, 5.6918, 14.011987], [9.067806, 8.903243, 12.721185], [7.445352, 6.78254, 11.829985], [7.452482, 9.962991, 10.724647], [5.790951, 7.846867, 9.698422], [7.43462, 5.730743, 8.672196], [7.44175, 8.911195, 7.566859], [5.819296, 6.790491, 6.675658], [8.861366, 10.001934, 5.384856], [8.504636, 3.07881, 15.076923], [9.894106, 1.064273, 16.367725], [9.924252, 4.16955, 17.258926], [8.278782, 2.124021, 18.364263], [6.617251, 0.007897, 19.390489], [9.91352, 3.117753, 1.03258], [8.26805, 1.072225, 2.137918], [8.298196, 4.177501, 3.029118], [9.687666, 2.162964, 4.31992], [7.678336, 0.46582, 14.011987], [0.804806, 3.677263, 12.721185], [9.097952, 1.55656, 11.829985], [9.105082, 4.737011, 10.724647], [7.443551, 2.620887, 9.698422], [9.08722, 0.504763, 8.672196], [9.09435, 3.685215, 7.566859], [7.471896, 1.564511, 6.675658], [0.598366, 4.775954, 5.384856], [0.241636, 8.30479, 15.076923], [1.631106, 6.290253, 16.367725], [1.661252, 9.39553, 17.258926], [0.015782, 7.350001, 18.364263], [8.269851, 5.233877, 19.390489], [1.65052, 8.343733, 1.03258], [9.92065, 6.298205, 2.137918], [0.035196, 9.403481, 3.029118], [1.424666, 7.388944, 4.31992], [9.330936, 5.6918, 14.011987], [2.457406, 8.903243, 12.721185], [0.834952, 6.78254, 11.829985], [0.842082, 9.962991, 10.724647], [9.096151, 7.846867, 9.698422], [0.82422, 5.730743, 8.672196], [0.83135, 8.911195, 7.566859], [9.124496, 6.790491, 6.675658], [2.250966, 10.001934, 5.384856]]}}, {"cell": "Σ5(310) tilt boundary with one N", "site": "interstitial, 6 neighbours at 2.02–2.22 Å and the next at 3.63", "energy_from_the_grain_eV": -0.151, "k_mesh": [3, 3, 2], "energy_eV": -1074354.091184192, "stress_GPa": [[3.5634, -0.5073, -0.0377], [-0.5073, 1.1295, -0.0452], [-0.0377, -0.0452, -0.7252]], "total_site_moment_bohr_magnetons": 0.0, "start_made_by": "relaxation in the learned potential PET-OMat", "start_angstrom": {"symbols": ["Ta", "Ta", "Ta", "Ta", "Ta", "Ta", "Ta", "Ta", "Ta", "Ta", "Ta", "Ta", "Ta", "Ta", "Ta", "Ta", "Ta", "Ta", "Ta", "Ta", "Ta", "Ta", "Ta", "Ta", "Ta", "Ta", "Ta", "Ta", "Ta", "Ta", "Ta", "Ta", "Ta", "Ta", "Ta", "Ta", "Ta", "Ta", "Ta", "Ta", "Ta", "Ta", "Ta", "Ta", "Ta", "Ta", "Ta", "Ta", "Ta", "Ta", "Ta", "Ta", "Ta", "Ta", "Ta", "Ta", "Ta", "Ta", "Ta", "Ta", "Ta", "Ta", "Ta", "Ta", "Ta", "Ta", "Ta", "Ta", "Ta", "Ta", "Ta", "Ta", "Ta", "Ta", "Ta", "Ta", "Ta", "Ta", "Ta", "Ta", "Ta", "Ta", "Ta", "Ta", "Ta", "Ta", "Ta", "Ta", "Ta", "Ta", "Ta", "Ta", "Ta", "Ta", "Ta", "Ta", "Ta", "Ta", "Ta", "Ta", "Ta", "Ta", "Ta", "Ta", "Ta", "Ta", "Ta", "Ta", "N"], "cell": [[9.9156, 0.0, 0.0], [0.0, 10.45196, 0.0], [0.0, 0.0, 19.384134]], "positions": [[1.838385, 3.058945, 15.08306], [3.280688, 1.074895, 16.371612], [3.334308, 4.131641, 17.273842], [1.671533, 2.137245, 18.393856], [9.869861, 0.022849, 19.360849], [3.312386, 3.127255, 1.052667], [1.68355, 1.073929, 2.150703], [1.70228, 4.213157, 3.063431], [3.063497, 2.191417, 4.341131], [1.042654, 0.420363, 14.04327], [4.0979, 3.679853, 12.755147], [2.496621, 1.536434, 11.853684], [2.501668, 4.736938, 10.728999], [0.829652, 2.616436, 9.713454], [2.476285, 0.506484, 8.6816], [2.490205, 3.687514, 7.589032], [0.856433, 1.585584, 6.712977], [3.935373, 4.768923, 5.431138], [3.535855, 8.297302, 15.078263], [4.908118, 6.261342, 16.371485], [4.95319, 9.389982, 17.279432], [3.331985, 7.356525, 18.397959], [1.678768, 5.248042, 19.43059], [4.954829, 8.361074, 1.046158], [3.307506, 6.329832, 2.166657], [3.356523, 9.410622, 3.065578], [4.785216, 7.379286, 4.325982], [2.646725, 5.713375, 13.980255], [5.753334, 8.896444, 12.648431], [4.12947, 6.769663, 11.818267], [4.128298, 9.966878, 10.702697], [2.475438, 7.84885, 9.694521], [4.11915, 5.731109, 8.684851], [4.121281, 8.927641, 7.560205], [2.513174, 6.794813, 6.675076], [5.614134, 9.989678, 5.399763], [5.275667, 2.982088, 15.059008], [6.67263, 1.009777, 16.474237], [6.584465, 4.202624, 17.249949], [4.985446, 2.13305, 18.394967], [3.321898, 0.015477, 19.415912], [6.592101, 3.158858, 1.109451], [4.965061, 1.083605, 2.152847], [4.986876, 4.205267, 3.062524], [6.37585, 2.184292, 4.340896], [4.436444, 0.421243, 14.050479], [7.421142, 3.673271, 12.738409], [5.767044, 1.574626, 11.826553], [5.795121, 4.734668, 10.745203], [4.134524, 2.619705, 9.710412], [5.779599, 0.508678, 8.66872], [5.792408, 3.680203, 7.588712], [4.176665, 1.559256, 6.673148], [7.150302, 4.826812, 5.404506], [6.64038, 8.328023, 15.046159], [8.212591, 6.289995, 16.285768], [8.351733, 9.054066, 17.07273], [6.60365, 7.311524, 18.372505], [4.956473, 5.24551, 19.414676], [8.268401, 8.336017, 1.012928], [6.626796, 6.315583, 2.161066], [6.644326, 9.429243, 3.002977], [7.990856, 7.448709, 4.356621], [5.972147, 5.660576, 13.999757], [9.033832, 8.924438, 12.775365], [7.469038, 6.763043, 11.86017], [7.461691, 9.964889, 10.729596], [5.789085, 7.8441, 9.707513], [7.436274, 5.733685, 8.692278], [7.452318, 8.91397, 7.580835], [5.808434, 6.814325, 6.714455], [8.887767, 10.004905, 5.396319], [8.538631, 3.028102, 15.089595], [9.874129, 1.067457, 16.464311], [9.949163, 4.21713, 17.25887], [8.286829, 2.428865, 18.500769], [6.700797, 0.01631, 19.357712], [9.948793, 3.165365, 1.121345], [8.273291, 1.111837, 2.153221], [8.313747, 4.201896, 3.111797], [9.758102, 2.147497, 4.322931], [7.523341, 0.527393, 13.985534], [0.825005, 3.635255, 12.687283], [9.085674, 1.539979, 11.84365], [9.096433, 4.734275, 10.726948], [7.442073, 2.624815, 9.702571], [9.0803, 0.505435, 8.687799], [9.081433, 3.700071, 7.57938], [7.480139, 1.567857, 6.682618], [0.627123, 4.779393, 5.423276], [0.439293, 8.164704, 14.988402], [1.677501, 6.239931, 16.402377], [1.664935, 9.387765, 17.277076], [0.051127, 7.302724, 18.39575], [8.271518, 5.25156, 19.426548], [1.667265, 8.368424, 1.052351], [9.916488, 6.330477, 2.174522], [0.032367, 9.43326, 3.012246], [1.37786, 7.450707, 4.355779], [9.448651, 5.561635, 14.029698], [2.465041, 8.904797, 12.705415], [0.810893, 6.800681, 11.838661], [0.819815, 9.957026, 10.743567], [9.090405, 7.842881, 9.715309], [0.820626, 5.735989, 8.676799], [0.832192, 8.908067, 7.574914], [9.1202, 6.789547, 6.681106], [2.194904, 10.056497, 5.381051], [8.272248, 0.492191, 17.859744]]}, "relaxed_by_dft_angstrom": {"symbols": ["Ta", "Ta", "Ta", "Ta", "Ta", "Ta", "Ta", "Ta", "Ta", "Ta", "Ta", "Ta", "Ta", "Ta", "Ta", "Ta", "Ta", "Ta", "Ta", "Ta", "Ta", "Ta", "Ta", "Ta", "Ta", "Ta", "Ta", "Ta", "Ta", "Ta", "Ta", "Ta", "Ta", "Ta", "Ta", "Ta", "Ta", "Ta", "Ta", "Ta", "Ta", "Ta", "Ta", "Ta", "Ta", "Ta", "Ta", "Ta", "Ta", "Ta", "Ta", "Ta", "Ta", "Ta", "Ta", "Ta", "Ta", "Ta", "Ta", "Ta", "Ta", "Ta", "Ta", "Ta", "Ta", "Ta", "Ta", "Ta", "Ta", "Ta", "Ta", "Ta", "Ta", "Ta", "Ta", "Ta", "Ta", "Ta", "Ta", "Ta", "Ta", "Ta", "Ta", "Ta", "Ta", "Ta", "Ta", "Ta", "Ta", "Ta", "Ta", "Ta", "Ta", "Ta", "Ta", "Ta", "Ta", "Ta", "Ta", "Ta", "Ta", "Ta", "Ta", "Ta", "Ta", "Ta", "Ta", "Ta", "N"], "cell": [[9.9156, 0.0, 0.0], [0.0, 10.45196, 0.0], [0.0, 0.0, 19.384134]], "positions": [[1.753314, 3.130057, 15.120829], [3.263262, 1.091932, 16.337926], [3.345922, 4.138994, 17.260335], [1.696004, 2.149514, 18.379955], [9.871358, 0.010607, 19.349748], [3.322643, 3.134159, 1.050455], [1.697874, 1.051184, 2.133107], [1.705819, 4.230839, 3.032128], [2.988163, 2.208531, 4.341272], [1.000298, 0.458199, 14.043758], [4.076702, 3.669032, 12.7684], [2.508876, 1.515589, 11.863565], [2.502204, 4.730447, 10.735992], [0.826325, 2.608771, 9.714486], [2.476482, 0.494915, 8.671256], [2.509276, 3.661274, 7.596537], [0.832102, 1.59453, 6.730853], [3.920133, 4.766848, 5.431651], [3.546201, 8.315901, 15.095739], [4.918921, 6.274033, 16.39111], [4.923143, 9.419555, 17.294159], [3.332251, 7.353617, 18.40284], [1.679155, 5.261587, 19.427568], [4.951364, 8.363717, 1.050543], [3.33454, 6.3279, 2.151271], [3.383008, 9.410883, 3.091066], [4.859565, 7.337364, 4.291468], [2.622441, 5.744805, 13.949342], [5.750166, 8.873363, 12.647146], [4.102571, 6.781942, 11.799184], [4.120898, 9.960873, 10.699829], [2.463087, 7.849083, 9.692588], [4.11575, 5.720022, 8.688158], [4.104063, 8.930281, 7.54629], [2.503039, 6.784948, 6.692652], [5.691528, 9.947667, 5.420108], [5.289201, 3.00237, 15.074821], [6.683028, 1.012888, 16.462154], [6.594028, 4.215482, 17.260534], [4.984183, 2.138494, 18.377546], [3.325067, 0.024507, 19.419006], [6.601636, 3.15498, 1.132025], [4.951129, 1.087025, 2.167256], [5.003633, 4.200064, 3.07554], [6.411213, 2.16415, 4.338822], [4.494678, 0.420563, 14.03303], [7.399549, 3.680224, 12.77176], [5.755717, 1.592992, 11.801327], [5.792557, 4.73514, 10.753765], [4.128239, 2.610262, 9.705815], [5.765362, 0.494227, 8.659347], [5.778721, 3.667979, 7.588677], [4.187499, 1.541503, 6.637279], [7.098843, 4.846792, 5.39922], [6.606915, 8.409685, 15.069795], [8.173773, 6.276174, 16.226571], [8.366619, 9.072831, 17.0483], [6.626568, 7.314899, 18.349637], [4.967234, 5.245635, 19.411261], [8.270507, 8.324472, 1.023516], [6.640767, 6.2908, 2.144918], [6.645796, 9.431803, 2.9936], [7.953021, 7.448725, 4.346631], [5.891228, 5.721796, 13.977947], [9.007925, 8.907224, 12.815335], [7.475869, 6.745142, 11.881522], [7.465831, 9.956554, 10.751373], [5.787416, 7.839081, 9.709182], [7.435617, 5.725748, 8.684418], [7.470903, 8.889759, 7.603878], [5.792331, 6.826084, 6.725701], [8.885504, 9.992066, 5.419687], [8.568472, 3.05403, 15.112938], [9.880261, 1.074504, 16.484353], [9.931192, 4.245901, 17.282031], [8.291291, 2.42026, 18.494655], [6.703606, 0.02517, 19.348877], [9.941429, 3.16843, 1.121865], [8.295165, 1.095723, 2.155157], [8.34227, 4.192423, 3.137885], [9.821336, 2.103862, 4.300602], [7.481445, 0.582999, 13.946773], [0.832429, 3.60089, 12.670871], [9.057649, 1.548752, 11.834455], [9.083937, 4.725589, 10.729957], [7.431827, 2.624782, 9.702097], [9.073572, 0.493992, 8.702829], [9.060515, 3.705615, 7.566591], [7.471407, 1.557201, 6.703191], [0.70404, 4.730722, 5.432065], [0.48864, 8.174414, 14.999521], [1.693662, 6.230158, 16.398086], [1.700161, 9.393751, 17.280137], [0.043445, 7.308633, 18.369058], [8.27596, 5.262938, 19.425297], [1.675743, 8.370282, 1.061343], [9.912642, 6.334464, 2.183475], [0.029923, 9.422666, 3.034219], [1.420782, 7.429409, 4.342548], [9.534588, 5.554448, 14.023543], [2.45518, 8.907977, 12.726519], [0.800824, 6.812967, 11.817708], [0.812651, 9.953737, 10.759394], [9.08158, 7.831906, 9.723224], [0.805684, 5.720899, 8.671692], [0.817964, 8.892829, 7.585107], [9.138439, 6.774186, 6.651925], [2.130984, 10.072594, 5.378463], [8.276393, 0.466031, 17.872233]]}}, {"cell": "Σ5(310) tilt boundary with one N", "site": "interstitial, with like sites only 2.99 Å apart, 6 neighbours at 2.04–2.23 Å and the next at 3.63", "energy_from_the_grain_eV": -0.101, "k_mesh": [3, 3, 2], "energy_eV": -1074354.0378650757, "stress_GPa": [[3.568, -0.4312, -0.1436], [-0.4312, 1.6571, -0.0247], [-0.1436, -0.0247, -0.8764]], "total_site_moment_bohr_magnetons": 0.0, "start_made_by": "relaxation in the learned potential PET-OMat", "start_angstrom": {"symbols": ["Ta", "Ta", "Ta", "Ta", "Ta", "Ta", "Ta", "Ta", "Ta", "Ta", "Ta", "Ta", "Ta", "Ta", "Ta", "Ta", "Ta", "Ta", "Ta", "Ta", "Ta", "Ta", "Ta", "Ta", "Ta", "Ta", "Ta", "Ta", "Ta", "Ta", "Ta", "Ta", "Ta", "Ta", "Ta", "Ta", "Ta", "Ta", "Ta", "Ta", "Ta", "Ta", "Ta", "Ta", "Ta", "Ta", "Ta", "Ta", "Ta", "Ta", "Ta", "Ta", "Ta", "Ta", "Ta", "Ta", "Ta", "Ta", "Ta", "Ta", "Ta", "Ta", "Ta", "Ta", "Ta", "Ta", "Ta", "Ta", "Ta", "Ta", "Ta", "Ta", "Ta", "Ta", "Ta", "Ta", "Ta", "Ta", "Ta", "Ta", "Ta", "Ta", "Ta", "Ta", "Ta", "Ta", "Ta", "Ta", "Ta", "Ta", "Ta", "Ta", "Ta", "Ta", "Ta", "Ta", "Ta", "Ta", "Ta", "Ta", "Ta", "Ta", "Ta", "Ta", "Ta", "Ta", "Ta", "Ta", "N"], "cell": [[9.9156, 0.0, 0.0], [0.0, 10.45196, 0.0], [0.0, 0.0, 19.384134]], "positions": [[1.938041, 3.051708, 15.07681], [3.298938, 1.059816, 16.40626], [3.336464, 4.165989, 17.265312], [1.670168, 2.122745, 18.371323], [9.927413, 0.006077, 19.401284], [3.310973, 3.109898, 1.035489], [1.660018, 1.084272, 2.134355], [1.709955, 4.153836, 3.035289], [3.155368, 2.13453, 4.308534], [1.131804, 0.434187, 14.049058], [4.100941, 3.695588, 12.739864], [2.463797, 1.5622, 11.837811], [2.481314, 4.7296, 10.738722], [0.811906, 2.60085, 9.715062], [2.452515, 0.489095, 8.709116], [2.467741, 3.684685, 7.600876], [0.892581, 1.562379, 6.68968], [3.910737, 4.754727, 5.397557], [3.488669, 8.334835, 15.108445], [4.941952, 6.303483, 16.364863], [4.987967, 9.382822, 17.273445], [3.342595, 7.348141, 18.366261], [1.674371, 5.222373, 19.38844], [4.990062, 8.346966, 1.055879], [3.316269, 6.299245, 2.143538], [3.324825, 9.416398, 2.998173], [4.678906, 7.488787, 4.348479], [2.697336, 5.715419, 14.009183], [5.688265, 8.878559, 12.819844], [4.136607, 6.774661, 11.825625], [4.152226, 9.953017, 10.746625], [2.467618, 7.838527, 9.712326], [4.116633, 5.714718, 8.69251], [4.13436, 8.87832, 7.564778], [2.50519, 6.769204, 6.696015], [5.330358, 10.183975, 5.296544], [5.234612, 3.06641, 15.077575], [6.599701, 1.059078, 16.399753], [6.618118, 4.172008, 17.276083], [4.988466, 2.122251, 18.38607], [3.329983, 0.00545, 19.395549], [6.616581, 3.118346, 1.035114], [5.000294, 1.05091, 2.156247], [4.986048, 4.21852, 3.009405], [6.289883, 2.287752, 4.340653], [4.293826, 0.504822, 14.020813], [7.41749, 3.701708, 12.72062], [5.744781, 1.598032, 11.871583], [5.789313, 4.745892, 10.719576], [4.134915, 2.604795, 9.712502], [5.846261, 0.433772, 8.688103], [5.811001, 3.639572, 7.582598], [4.123751, 1.596115, 6.74523], [7.311384, 4.735827, 5.426066], [6.901647, 8.269406, 15.111805], [8.26211, 6.268005, 16.396319], [8.287918, 9.39329, 17.283018], [6.63412, 7.348923, 18.378856], [4.977153, 5.240514, 19.404703], [8.254901, 8.338446, 1.052064], [6.619818, 6.320937, 2.161581], [6.696714, 9.383842, 3.123474], [8.20087, 7.325852, 4.288321], [6.05611, 5.675502, 14.030801], [9.08716, 8.884939, 12.812405], [7.426146, 6.813587, 11.838289], [7.43313, 10.051532, 11.009002], [5.837378, 7.890934, 9.66195], [7.420864, 5.70078, 8.653999], [7.349284, 8.818525, 7.121631], [5.72736, 6.651056, 6.659434], [9.108916, 10.008114, 5.360264], [8.467062, 3.106705, 15.093462], [9.886622, 1.073036, 16.362346], [9.941874, 4.152868, 17.262358], [8.292845, 2.11925, 18.373757], [6.630447, 0.006108, 19.409944], [9.926304, 3.107997, 1.034811], [8.258041, 1.076882, 2.164946], [8.300589, 4.187154, 3.012544], [9.689971, 2.202058, 4.334342], [7.603458, 0.48515, 14.00953], [0.799897, 3.70116, 12.749465], [9.12632, 1.592048, 11.893543], [9.094428, 4.748384, 10.728365], [7.439387, 2.596785, 9.734804], [9.005861, 0.427359, 8.665071], [9.094896, 3.624076, 7.588593], [7.486577, 1.502723, 6.59316], [0.599314, 4.768564, 5.388057], [0.28669, 8.271338, 15.113684], [1.650185, 6.265937, 16.385186], [1.661484, 9.402002, 17.277201], [0.029635, 7.341001, 18.372045], [8.278441, 5.227083, 19.396948], [1.67228, 8.330527, 1.009554], [9.955097, 6.278507, 2.121565], [0.052525, 9.379793, 2.963948], [1.4389, 7.379932, 4.31807], [9.288732, 5.721201, 14.00081], [2.447221, 8.881978, 12.712567], [0.811227, 6.782849, 11.818105], [0.802903, 9.954233, 10.745556], [8.994174, 7.896291, 9.65331], [0.812099, 5.715093, 8.701834], [0.837582, 8.887059, 7.584988], [9.155771, 6.732908, 6.692358], [2.290678, 9.969418, 5.405373], [7.425042, 9.351859, 9.100344]]}, "relaxed_by_dft_angstrom": {"symbols": ["Ta", "Ta", "Ta", "Ta", "Ta", "Ta", "Ta", "Ta", "Ta", "Ta", "Ta", "Ta", "Ta", "Ta", "Ta", "Ta", "Ta", "Ta", "Ta", "Ta", "Ta", "Ta", "Ta", "Ta", "Ta", "Ta", "Ta", "Ta", "Ta", "Ta", "Ta", "Ta", "Ta", "Ta", "Ta", "Ta", "Ta", "Ta", "Ta", "Ta", "Ta", "Ta", "Ta", "Ta", "Ta", "Ta", "Ta", "Ta", "Ta", "Ta", "Ta", "Ta", "Ta", "Ta", "Ta", "Ta", "Ta", "Ta", "Ta", "Ta", "Ta", "Ta", "Ta", "Ta", "Ta", "Ta", "Ta", "Ta", "Ta", "Ta", "Ta", "Ta", "Ta", "Ta", "Ta", "Ta", "Ta", "Ta", "Ta", "Ta", "Ta", "Ta", "Ta", "Ta", "Ta", "Ta", "Ta", "Ta", "Ta", "Ta", "Ta", "Ta", "Ta", "Ta", "Ta", "Ta", "Ta", "Ta", "Ta", "Ta", "Ta", "Ta", "Ta", "Ta", "Ta", "Ta", "Ta", "Ta", "N"], "cell": [[9.9156, 0.0, 0.0], [0.0, 10.45196, 0.0], [0.0, 0.0, 19.384134]], "positions": [[2.005684, 3.023906, 15.080287], [3.343996, 1.043866, 16.418113], [3.355776, 4.176859, 17.273259], [1.672038, 2.133582, 18.355935], [9.93268, 0.018888, 19.401459], [3.320868, 3.117994, 1.046038], [1.657136, 1.09283, 2.131256], [1.738966, 4.169394, 3.053524], [3.169829, 2.09741, 4.30001], [1.210789, 0.400661, 14.039885], [4.088276, 3.691749, 12.753863], [2.434703, 1.585162, 11.817789], [2.469124, 4.731605, 10.749378], [0.799804, 2.590036, 9.724058], [2.444651, 0.475935, 8.690652], [2.444811, 3.677545, 7.598899], [0.891342, 1.557187, 6.680122], [3.910984, 4.736948, 5.404046], [3.440562, 8.381383, 15.1199], [4.938871, 6.321653, 16.332084], [5.022432, 9.392827, 17.259353], [3.371088, 7.373063, 18.35867], [1.696191, 5.229979, 19.382597], [5.007974, 8.361186, 1.066666], [3.331854, 6.30611, 2.12837], [3.315621, 9.44549, 2.995568], [4.61729, 7.481816, 4.354912], [2.636512, 5.724645, 13.985804], [5.650949, 8.857318, 12.847178], [4.144998, 6.76243, 11.825629], [4.137319, 9.951572, 10.75005], [2.464798, 7.833457, 9.711057], [4.104411, 5.704681, 8.677892], [4.131621, 8.85621, 7.573844], [2.491669, 6.762812, 6.68448], [5.291871, 10.158177, 5.316107], [5.251969, 3.077512, 15.096794], [6.641528, 1.072099, 16.433835], [6.602582, 4.208598, 17.302382], [5.003213, 2.138116, 18.394653], [3.343184, 0.016341, 19.395184], [6.62682, 3.133446, 1.036542], [5.022194, 1.048211, 2.138185], [5.004789, 4.22105, 3.022455], [6.281451, 2.23809, 4.331462], [4.214642, 0.553301, 13.965229], [7.415177, 3.66625, 12.701367], [5.713499, 1.599761, 11.844852], [5.77524, 4.735158, 10.713019], [4.116488, 2.600946, 9.704404], [5.845021, 0.424617, 8.687087], [5.812685, 3.637828, 7.592777], [4.122399, 1.612139, 6.748966], [7.360025, 4.680347, 5.451734], [6.969396, 8.247191, 15.106058], [8.286394, 6.255154, 16.408157], [8.321081, 9.399935, 17.286353], [6.640858, 7.366382, 18.374851], [4.983392, 5.256862, 19.412547], [8.255995, 8.345107, 1.066509], [6.627312, 6.327121, 2.166503], [6.731301, 9.398789, 3.153505], [8.243908, 7.285265, 4.266015], [6.118672, 5.659284, 14.018717], [9.054096, 8.880806, 12.847067], [7.400463, 6.81893, 11.816839], [7.428461, 10.051798, 11.037554], [5.835251, 7.894475, 9.659345], [7.40861, 5.68475, 8.65273], [7.3393, 8.809275, 7.118226], [5.745553, 6.629216, 6.6368], [9.088847, 9.971538, 5.366365], [8.356769, 3.175907, 15.127878], [9.864402, 1.092925, 16.318596], [9.965389, 4.155797, 17.245916], [8.321105, 2.141139, 18.36105], [6.652342, 0.015863, 19.407098], [9.939239, 3.119117, 1.036579], [8.265644, 1.081996, 2.154404], [8.305995, 4.202678, 3.018266], [9.685958, 2.186714, 4.3274], [7.456329, 0.517099, 13.97959], [0.774808, 3.704817, 12.782722], [9.132768, 1.57403, 11.924779], [9.094272, 4.737661, 10.743306], [7.438189, 2.595898, 9.73731], [8.991129, 0.420283, 8.665772], [9.104859, 3.605674, 7.613949], [7.497461, 1.527289, 6.591391], [0.577326, 4.74725, 5.402607], [0.342618, 8.256763, 15.116496], [1.683583, 6.274821, 16.406481], [1.652932, 9.438, 17.291528], [0.045396, 7.357026, 18.377246], [8.293205, 5.241256, 19.3984], [1.677161, 8.340191, 1.012155], [9.977802, 6.266823, 2.100352], [0.055724, 9.387108, 2.970488], [1.451845, 7.350157, 4.290663], [9.219776, 5.76727, 13.959293], [2.443134, 8.84681, 12.69362], [0.77531, 6.792221, 11.806456], [0.788527, 9.955392, 10.75238], [8.976046, 7.901031, 9.644052], [0.803118, 5.708983, 8.698764], [0.83643, 8.873227, 7.5885], [9.140537, 6.738586, 6.69168], [2.324051, 9.92577, 5.437235], [7.416987, 9.348765, 9.089168]]}}, {"cell": "Σ5(310) tilt boundary with one N", "site": "interstitial, 6 neighbours at 2.07–2.22 Å and the next at 3.44", "energy_from_the_grain_eV": 0.104, "k_mesh": [3, 3, 2], "energy_eV": -1074353.821423336, "stress_GPa": [[3.602, -0.5513, -0.189], [-0.5513, 1.8448, -0.1457], [-0.189, -0.1457, -1.177]], "total_site_moment_bohr_magnetons": 0.0, "start_made_by": "relaxation in the learned potential PET-OMat", "start_angstrom": {"symbols": ["Ta", "Ta", "Ta", "Ta", "Ta", "Ta", "Ta", "Ta", "Ta", "Ta", "Ta", "Ta", "Ta", "Ta", "Ta", "Ta", "Ta", "Ta", "Ta", "Ta", "Ta", "Ta", "Ta", "Ta", "Ta", "Ta", "Ta", "Ta", "Ta", "Ta", "Ta", "Ta", "Ta", "Ta", "Ta", "Ta", "Ta", "Ta", "Ta", "Ta", "Ta", "Ta", "Ta", "Ta", "Ta", "Ta", "Ta", "Ta", "Ta", "Ta", "Ta", "Ta", "Ta", "Ta", "Ta", "Ta", "Ta", "Ta", "Ta", "Ta", "Ta", "Ta", "Ta", "Ta", "Ta", "Ta", "Ta", "Ta", "Ta", "Ta", "Ta", "Ta", "Ta", "Ta", "Ta", "Ta", "Ta", "Ta", "Ta", "Ta", "Ta", "Ta", "Ta", "Ta", "Ta", "Ta", "Ta", "Ta", "Ta", "Ta", "Ta", "Ta", "Ta", "Ta", "Ta", "Ta", "Ta", "Ta", "Ta", "Ta", "Ta", "Ta", "Ta", "Ta", "Ta", "Ta", "Ta", "Ta", "N"], "cell": [[9.9156, 0.0, 0.0], [0.0, 10.45196, 0.0], [0.0, 0.0, 19.384134]], "positions": [[1.89585, 3.128123, 15.208246], [3.357553, 1.047955, 16.484777], [3.392202, 4.202619, 17.341461], [1.696702, 2.155289, 18.407352], [9.94805, 0.020007, 19.408076], [3.327614, 3.133274, 1.066367], [1.674146, 1.084965, 2.155964], [1.704514, 4.193924, 3.049136], [3.091523, 2.173608, 4.317673], [0.967544, 0.548313, 13.916869], [3.993281, 3.647191, 12.768911], [2.448201, 1.481169, 11.512129], [2.471995, 4.728226, 10.682596], [0.766432, 2.644623, 9.61609], [2.454835, 0.496353, 8.649663], [2.464414, 3.692752, 7.524236], [0.847046, 1.558076, 6.653397], [3.915396, 4.782952, 5.383609], [3.52652, 8.424679, 15.087991], [4.958867, 6.336845, 16.371048], [5.024073, 9.389239, 17.278887], [3.35538, 7.373871, 18.391806], [1.691734, 5.257287, 19.420784], [4.981711, 8.358776, 1.045653], [3.327075, 6.315474, 2.160865], [3.359755, 9.417736, 3.042218], [4.749771, 7.398536, 4.326167], [2.729122, 5.776881, 14.043261], [5.695368, 8.964767, 12.824496], [4.12293, 6.787955, 11.842846], [4.154695, 9.92018, 10.70959], [2.462648, 7.829118, 9.691546], [4.108774, 5.730721, 8.675044], [4.128905, 8.902223, 7.565018], [2.510565, 6.789073, 6.667993], [5.565276, 9.995367, 5.39034], [5.213792, 3.161369, 15.123674], [6.601151, 1.085372, 16.362967], [6.666537, 4.179552, 17.274584], [5.030483, 2.136048, 18.399773], [3.3427, 0.023486, 19.413841], [6.636777, 3.12923, 1.042112], [4.985757, 1.080248, 2.151033], [5.013349, 4.192126, 3.038528], [6.391806, 2.170469, 4.323231], [4.072665, 0.71436, 13.924868], [7.394671, 3.689502, 12.753563], [5.75979, 1.558658, 11.843005], [5.780434, 4.73334, 10.750141], [4.153237, 2.64254, 9.624271], [5.767545, 0.494746, 8.667101], [5.779765, 3.689077, 7.560236], [4.165043, 1.561373, 6.661223], [7.207578, 4.782232, 5.384219], [6.953, 8.251941, 15.069064], [8.284567, 6.294722, 16.371729], [8.302214, 9.417661, 17.259543], [6.663236, 7.360085, 18.367446], [4.996106, 5.256111, 19.41423], [8.285431, 8.356606, 1.037789], [6.636504, 6.312933, 2.144778], [6.665935, 9.414125, 3.037089], [8.049903, 7.396279, 4.324667], [5.989935, 5.7037, 14.013332], [9.058591, 8.888143, 12.735991], [7.414589, 6.791786, 11.866824], [7.402864, 9.949255, 10.758741], [5.770369, 7.83614, 9.717582], [7.411529, 5.72959, 8.692192], [7.423809, 8.911387, 7.575369], [5.813612, 6.791058, 6.686687], [8.862996, 10.001216, 5.388207], [8.601492, 3.007088, 15.046684], [9.956579, 1.07388, 16.402129], [9.942856, 4.186287, 17.287494], [8.307241, 2.126961, 18.373787], [6.653443, 0.016449, 19.402395], [9.940744, 3.131448, 1.049651], [8.285945, 1.082184, 2.145626], [8.311831, 4.194899, 3.031243], [9.673806, 2.187584, 4.32603], [7.706332, 0.429674, 14.011399], [0.837495, 3.620205, 12.683041], [9.047882, 1.564779, 11.796439], [9.056946, 4.738444, 10.717562], [7.407797, 2.614248, 9.700559], [9.054661, 0.489862, 8.652965], [9.068593, 3.686389, 7.545349], [7.456072, 1.552799, 6.674003], [0.57352, 4.808231, 5.375155], [0.293886, 8.29607, 15.064713], [1.672827, 6.293257, 16.406788], [1.687606, 9.40318, 17.288889], [0.042625, 7.367397, 18.378951], [8.298463, 5.24515, 19.39896], [1.675105, 8.35865, 1.05055], [9.941908, 6.310949, 2.149614], [0.048277, 9.422531, 3.033789], [1.41392, 7.420394, 4.331658], [9.408466, 5.627907, 14.04266], [2.416013, 8.917147, 12.711369], [0.813191, 6.758562, 11.830383], [0.766356, 9.905344, 10.676775], [9.062697, 7.832618, 9.706238], [0.80534, 5.728915, 8.662433], [0.816976, 8.900549, 7.55184], [9.105268, 6.795994, 6.687887], [2.260662, 10.007015, 5.390183], [2.416688, 2.247077, 13.435931]]}, "relaxed_by_dft_angstrom": {"symbols": ["Ta", "Ta", "Ta", "Ta", "Ta", "Ta", "Ta", "Ta", "Ta", "Ta", "Ta", "Ta", "Ta", "Ta", "Ta", "Ta", "Ta", "Ta", "Ta", "Ta", "Ta", "Ta", "Ta", "Ta", "Ta", "Ta", "Ta", "Ta", "Ta", "Ta", "Ta", "Ta", "Ta", "Ta", "Ta", "Ta", "Ta", "Ta", "Ta", "Ta", "Ta", "Ta", "Ta", "Ta", "Ta", "Ta", "Ta", "Ta", "Ta", "Ta", "Ta", "Ta", "Ta", "Ta", "Ta", "Ta", "Ta", "Ta", "Ta", "Ta", "Ta", "Ta", "Ta", "Ta", "Ta", "Ta", "Ta", "Ta", "Ta", "Ta", "Ta", "Ta", "Ta", "Ta", "Ta", "Ta", "Ta", "Ta", "Ta", "Ta", "Ta", "Ta", "Ta", "Ta", "Ta", "Ta", "Ta", "Ta", "Ta", "Ta", "Ta", "Ta", "Ta", "Ta", "Ta", "Ta", "Ta", "Ta", "Ta", "Ta", "Ta", "Ta", "Ta", "Ta", "Ta", "Ta", "Ta", "Ta", "N"], "cell": [[9.9156, 0.0, 0.0], [0.0, 10.45196, 0.0], [0.0, 0.0, 19.384134]], "positions": [[1.910858, 3.145498, 15.232025], [3.391765, 1.046751, 16.496318], [3.433106, 4.250583, 17.325909], [1.737139, 2.202528, 18.404374], [9.982141, 0.057923, 19.425326], [3.376391, 3.166563, 1.082465], [1.68959, 1.126465, 2.177281], [1.742266, 4.208763, 3.084158], [3.215124, 2.153117, 4.287407], [0.959852, 0.57393, 13.915222], [3.955121, 3.626935, 12.792088], [2.413443, 1.468462, 11.486312], [2.451829, 4.704779, 10.696991], [0.740138, 2.601817, 9.617916], [2.404827, 0.445804, 8.628689], [2.416228, 3.664343, 7.52633], [0.839907, 1.515004, 6.605536], [3.796426, 4.84076, 5.365335], [3.388161, 8.510268, 15.121941], [4.942509, 6.39934, 16.280796], [5.064452, 9.404293, 17.232814], [3.40255, 7.410267, 18.362061], [1.739181, 5.284439, 19.411984], [5.029853, 8.390421, 1.031208], [3.392931, 6.305973, 2.130329], [3.384928, 9.470523, 3.007917], [4.652029, 7.448617, 4.329156], [2.615791, 5.809226, 14.007189], [5.635447, 8.927632, 12.912695], [4.122693, 6.751376, 11.887471], [4.128519, 9.882887, 10.737242], [2.436459, 7.795592, 9.69593], [4.090569, 5.699366, 8.666983], [4.125316, 8.849065, 7.586058], [2.443288, 6.797685, 6.704481], [5.506402, 10.023169, 5.385125], [5.256846, 3.12632, 15.118711], [6.643164, 1.106833, 16.384637], [6.655722, 4.230178, 17.265949], [5.063998, 2.175311, 18.395279], [3.373144, 0.06103, 19.410948], [6.657872, 3.166181, 1.044029], [5.049546, 1.094935, 2.124346], [5.080852, 4.210779, 3.096187], [6.529215, 2.102302, 4.26367], [3.988071, 0.766923, 13.884366], [7.397851, 3.62506, 12.707894], [5.723086, 1.519207, 11.854184], [5.742116, 4.699441, 10.746116], [4.111182, 2.617638, 9.622199], [5.725021, 0.455913, 8.689105], [5.724101, 3.680485, 7.539593], [4.107719, 1.53455, 6.701359], [7.302253, 4.712361, 5.407557], [7.096944, 8.200605, 15.04848], [8.34881, 6.280598, 16.414268], [8.325294, 9.456217, 17.281431], [6.675838, 7.396357, 18.346826], [5.032457, 5.294951, 19.404122], [8.320115, 8.381376, 1.064746], [6.64245, 6.354063, 2.163415], [6.705009, 9.420784, 3.071202], [8.168723, 7.370409, 4.301372], [6.196539, 5.602413, 14.057867], [9.038308, 8.838917, 12.720678], [7.358865, 6.78058, 11.839285], [7.352931, 9.903507, 10.766698], [5.723232, 7.803342, 9.728972], [7.355524, 5.6955, 8.684766], [7.363132, 8.88177, 7.568478], [5.80073, 6.739441, 6.646317], [8.733068, 10.063766, 5.359508], [8.558371, 3.086756, 15.079249], [9.966052, 1.101046, 16.408518], [9.985921, 4.207995, 17.315067], [8.335507, 2.1668, 18.377973], [6.691937, 0.038615, 19.393706], [9.986468, 3.159423, 1.047939], [8.341993, 1.071333, 2.128958], [8.3385, 4.255001, 3.001439], [9.584576, 2.238683, 4.321405], [7.763716, 0.425021, 14.029104], [0.795329, 3.57354, 12.722164], [9.011913, 1.524817, 11.773179], [9.041261, 4.702165, 10.719203], [7.366935, 2.579397, 9.693964], [9.023201, 0.448835, 8.636853], [9.063259, 3.634325, 7.563105], [7.394849, 1.563792, 6.706647], [0.531969, 4.81965, 5.386707], [0.252504, 8.373378, 15.108613], [1.700167, 6.334464, 16.423674], [1.682661, 9.45759, 17.325382], [0.074339, 7.406653, 18.392915], [8.322017, 5.285974, 19.40562], [1.699972, 8.38546, 1.064015], [10.002357, 6.327072, 2.132728], [0.114398, 9.433398, 3.097571], [1.575925, 7.337695, 4.259691], [9.317956, 5.698815, 13.982419], [2.367008, 8.868, 12.691627], [0.771092, 6.73035, 11.792568], [0.742151, 9.88267, 10.6655], [9.015058, 7.811599, 9.691985], [0.763475, 5.687816, 8.672612], [0.754616, 8.890097, 7.524258], [9.047833, 6.762681, 6.727293], [2.355264, 9.936978, 5.41047], [2.380745, 2.206634, 13.423115]]}}, {"cell": "clean Σ5(210) tilt boundary", "k_mesh": [3, 5, 2], "energy_eV": -835308.8032134116, "stress_GPa": [[0.7953, 0.0157, -0.1755], [0.0157, 1.0416, 0.3076], [-0.1755, 0.3076, 0.9779]], "total_site_moment_bohr_magnetons": 0.0, "start_made_by": "relaxation in the learned potential PET-OMat", "start_angstrom": {"symbols": ["Ta", "Ta", "Ta", "Ta", "Ta", "Ta", "Ta", "Ta", "Ta", "Ta", "Ta", "Ta", "Ta", "Ta", "Ta", "Ta", "Ta", "Ta", "Ta", "Ta", "Ta", "Ta", "Ta", "Ta", "Ta", "Ta", "Ta", "Ta", "Ta", "Ta", "Ta", "Ta", "Ta", "Ta", "Ta", "Ta", "Ta", "Ta", "Ta", "Ta", "Ta", "Ta", "Ta", "Ta", "Ta", "Ta", "Ta", "Ta", "Ta", "Ta", "Ta", "Ta", "Ta", "Ta", "Ta", "Ta", "Ta", "Ta", "Ta", "Ta", "Ta", "Ta", "Ta", "Ta", "Ta", "Ta", "Ta", "Ta", "Ta", "Ta", "Ta", "Ta", "Ta", "Ta", "Ta", "Ta", "Ta", "Ta", "Ta", "Ta", "Ta", "Ta", "Ta", "Ta"], "cell": [[9.9156, 0.0, 0.0], [0.0, 7.390652, -0.0], [-0.110173, -1.354953, 21.16825]], "positions": [[2.331821, 5.720113, 16.46456], [0.707757, 3.437848, 17.27122], [2.367544, 1.198331, 17.72173], [0.707716, -0.966713, 18.577754], [2.358245, 4.180233, 19.387665], [0.709623, 1.94522, 20.054784], [2.362654, -0.242961, 20.779695], [0.817582, 6.259807, 0.418793], [2.470614, 4.071626, 1.143704], [0.821991, 1.836613, 1.810823], [2.47252, 6.983559, 2.620734], [0.812692, 4.818515, 3.476759], [2.47248, 2.578999, 3.927269], [0.848415, 0.296733, 4.733928], [2.388651, 2.924441, 15.149951], [0.732901, 0.554519, 15.19056], [2.448808, 5.698879, 13.828199], [0.764346, 3.420771, 13.027837], [2.407358, 1.151519, 12.613244], [0.765947, 6.351472, 11.695096], [2.420421, 4.150055, 10.894097], [0.759815, 1.866792, 10.304392], [2.41429, -0.334626, 9.503392], [0.772878, 4.865328, 8.585244], [2.41589, 2.596075, 8.170651], [0.731429, 0.317967, 7.370289], [2.447335, 5.462327, 6.007928], [0.791585, 3.092405, 6.048538], [5.637021, 5.720113, 16.46456], [4.012957, 3.437848, 17.27122], [5.672744, 1.198331, 17.72173], [4.012916, -0.966713, 18.577754], [5.663445, 4.180233, 19.387665], [4.014823, 1.94522, 20.054784], [5.667854, -0.242961, 20.779695], [4.122782, 6.259807, 0.418793], [5.775814, 4.071626, 1.143704], [4.127191, 1.836613, 1.810823], [5.77772, 6.983559, 2.620734], [4.117892, 4.818515, 3.476759], [5.77768, 2.578999, 3.927269], [4.153615, 0.296733, 4.733928], [5.693851, 2.924441, 15.149951], [4.038101, 0.554519, 15.19056], [5.754008, 5.698879, 13.828199], [4.069546, 3.420771, 13.027837], [5.712558, 1.151519, 12.613244], [4.071147, 6.351472, 11.695096], [5.725621, 4.150055, 10.894097], [4.065015, 1.866792, 10.304392], [5.71949, -0.334626, 9.503392], [4.078078, 4.865328, 8.585244], [5.72109, 2.596075, 8.170651], [4.036629, 0.317967, 7.370289], [5.752535, 5.462327, 6.007928], [4.096785, 3.092405, 6.048538], [8.942221, 5.720113, 16.46456], [7.318157, 3.437848, 17.27122], [8.977944, 1.198331, 17.72173], [7.318116, -0.966713, 18.577754], [8.968645, 4.180233, 19.387665], [7.320023, 1.94522, 20.054784], [8.973054, -0.242961, 20.779695], [7.427982, 6.259807, 0.418793], [9.081014, 4.071626, 1.143704], [7.432391, 1.836613, 1.810823], [9.08292, 6.983559, 2.620734], [7.423092, 4.818515, 3.476759], [9.08288, 2.578999, 3.927269], [7.458815, 0.296733, 4.733928], [8.999051, 2.924441, 15.149951], [7.343301, 0.554519, 15.19056], [9.059208, 5.698879, 13.828199], [7.374746, 3.420771, 13.027837], [9.017758, 1.151519, 12.613244], [7.376347, 6.351472, 11.695096], [9.030821, 4.150055, 10.894097], [7.370215, 1.866792, 10.304392], [9.02469, -0.334626, 9.503392], [7.383278, 4.865328, 8.585244], [9.02629, 2.596075, 8.170651], [7.341829, 0.317967, 7.370289], [9.057735, 5.462327, 6.007928], [7.401985, 3.092405, 6.048538]]}, "relaxed_by_dft_angstrom": {"symbols": ["Ta", "Ta", "Ta", "Ta", "Ta", "Ta", "Ta", "Ta", "Ta", "Ta", "Ta", "Ta", "Ta", "Ta", "Ta", "Ta", "Ta", "Ta", "Ta", "Ta", "Ta", "Ta", "Ta", "Ta", "Ta", "Ta", "Ta", "Ta", "Ta", "Ta", "Ta", "Ta", "Ta", "Ta", "Ta", "Ta", "Ta", "Ta", "Ta", "Ta", "Ta", "Ta", "Ta", "Ta", "Ta", "Ta", "Ta", "Ta", "Ta", "Ta", "Ta", "Ta", "Ta", "Ta", "Ta", "Ta", "Ta", "Ta", "Ta", "Ta", "Ta", "Ta", "Ta", "Ta", "Ta", "Ta", "Ta", "Ta", "Ta", "Ta", "Ta", "Ta", "Ta", "Ta", "Ta", "Ta", "Ta", "Ta", "Ta", "Ta", "Ta", "Ta", "Ta", "Ta"], "cell": [[9.9156, 0.0, 0.0], [0.0, 7.390652, 0.0], [-0.110173, -1.354953, 21.16825]], "positions": [[2.364726, 5.75536, 16.463257], [0.719216, 3.47511, 17.212908], [2.372584, 1.212873, 17.732911], [0.716067, -0.950375, 18.573926], [2.365039, 4.183487, 19.363281], [0.711628, 1.952813, 20.061091], [2.363083, -0.239271, 20.784407], [0.817154, 6.256117, 0.414081], [2.468608, 4.064034, 1.137398], [0.815198, 1.833359, 1.835207], [2.464169, 6.967221, 2.624562], [0.807653, 4.803973, 3.465577], [2.461021, 2.541736, 3.985581], [0.815511, 0.261486, 4.735232], [2.391079, 2.833322, 15.153283], [0.73687, 0.506057, 15.173899], [2.424393, 5.732761, 13.83112], [0.758031, 3.450797, 13.090516], [2.407962, 1.176406, 12.5863], [0.762352, 6.370511, 11.702015], [2.417459, 4.134384, 10.928939], [0.762777, 1.882463, 10.269549], [2.417885, -0.353665, 9.496474], [0.772275, 4.84044, 8.612188], [2.422205, 2.56605, 8.107973], [0.755844, 0.284086, 7.367368], [2.443366, 5.51079, 6.024589], [0.789157, 3.183525, 6.045205], [5.669926, 5.75536, 16.463257], [4.024416, 3.47511, 17.212908], [5.677784, 1.212873, 17.732911], [4.021267, -0.950375, 18.573926], [5.670239, 4.183487, 19.363281], [4.016828, 1.952813, 20.061091], [5.668283, -0.239271, 20.784407], [4.122354, 6.256117, 0.414081], [5.773808, 4.064034, 1.137398], [4.120398, 1.833359, 1.835207], [5.769369, 6.967221, 2.624562], [4.112853, 4.803973, 3.465577], [5.766221, 2.541736, 3.985581], [4.120711, 0.261486, 4.735232], [5.696279, 2.833322, 15.153283], [4.04207, 0.506057, 15.173899], [5.729593, 5.732761, 13.83112], [4.063231, 3.450797, 13.090516], [5.713162, 1.176406, 12.5863], [4.067552, 6.370511, 11.702015], [5.722659, 4.134384, 10.928939], [4.067977, 1.882463, 10.269549], [5.723085, -0.353665, 9.496474], [4.077475, 4.84044, 8.612188], [5.727405, 2.56605, 8.107973], [4.061044, 0.284086, 7.367368], [5.748566, 5.51079, 6.024589], [4.094357, 3.183525, 6.045205], [8.975126, 5.75536, 16.463257], [7.329616, 3.47511, 17.212908], [8.982984, 1.212873, 17.732911], [7.326467, -0.950375, 18.573926], [8.975439, 4.183487, 19.363281], [7.322028, 1.952813, 20.061091], [8.973483, -0.239271, 20.784407], [7.427554, 6.256117, 0.414081], [9.079008, 4.064034, 1.137398], [7.425598, 1.833359, 1.835207], [9.074569, 6.967221, 2.624562], [7.418053, 4.803973, 3.465577], [9.071421, 2.541736, 3.985581], [7.425911, 0.261486, 4.735232], [9.001479, 2.833322, 15.153283], [7.34727, 0.506057, 15.173899], [9.034793, 5.732761, 13.83112], [7.368431, 3.450797, 13.090516], [9.018362, 1.176406, 12.5863], [7.372752, 6.370511, 11.702015], [9.027859, 4.134384, 10.928939], [7.373177, 1.882463, 10.269549], [9.028285, -0.353665, 9.496474], [7.382675, 4.84044, 8.612188], [9.032605, 2.56605, 8.107973], [7.366244, 0.284086, 7.367368], [9.053766, 5.51079, 6.024589], [7.399557, 3.183525, 6.045205]]}}, {"cell": "Σ5(210) tilt boundary with one N", "site": "interstitial, 6 neighbours at 2.08–2.21 Å and the next at 3.67", "energy_from_the_grain_eV": -0.707, "k_mesh": [3, 5, 2], "energy_eV": -835697.2838648293, "stress_GPa": [[0.4967, -0.0066, -0.2242], [-0.0066, 0.5082, 0.2162], [-0.2242, 0.2162, 0.2663]], "total_site_moment_bohr_magnetons": 0.0, "start_made_by": "relaxation in the learned potential PET-OMat", "start_angstrom": {"symbols": ["Ta", "Ta", "Ta", "Ta", "Ta", "Ta", "Ta", "Ta", "Ta", "Ta", "Ta", "Ta", "Ta", "Ta", "Ta", "Ta", "Ta", "Ta", "Ta", "Ta", "Ta", "Ta", "Ta", "Ta", "Ta", "Ta", "Ta", "Ta", "Ta", "Ta", "Ta", "Ta", "Ta", "Ta", "Ta", "Ta", "Ta", "Ta", "Ta", "Ta", "Ta", "Ta", "Ta", "Ta", "Ta", "Ta", "Ta", "Ta", "Ta", "Ta", "Ta", "Ta", "Ta", "Ta", "Ta", "Ta", "Ta", "Ta", "Ta", "Ta", "Ta", "Ta", "Ta", "Ta", "Ta", "Ta", "Ta", "Ta", "Ta", "Ta", "Ta", "Ta", "Ta", "Ta", "Ta", "Ta", "Ta", "Ta", "Ta", "Ta", "Ta", "Ta", "Ta", "Ta", "N"], "cell": [[9.9156, 0.0, 0.0], [0.0, 7.390652, 0.0], [-0.110173, -1.354953, 21.16825]], "positions": [[2.420846, 5.763282, 16.488086], [0.735696, 3.489395, 17.216488], [2.400828, 1.236343, 17.783077], [0.728807, -0.918386, 18.582313], [2.376124, 4.201122, 19.373453], [0.721251, 1.975097, 20.08349], [2.368559, -0.223281, 20.797167], [0.824037, 6.271271, 0.421357], [2.474927, 4.08148, 1.148969], [0.81854, 1.849475, 1.845156], [2.468242, 6.981169, 2.623643], [0.809983, 4.817267, 3.471008], [2.46234, 2.554944, 3.992085], [0.809631, 0.273084, 4.713389], [2.39456, 2.846957, 15.158247], [0.740849, 0.501876, 15.331489], [2.344778, 5.77816, 13.833662], [0.743887, 3.48524, 13.091914], [2.323808, 1.15786, 12.606479], [0.750506, 6.265326, 11.478724], [2.42749, 4.074098, 10.916993], [0.757094, 1.841826, 10.241974], [2.431161, -0.369338, 9.429461], [0.765015, 4.836957, 8.615071], [2.421342, 2.568896, 8.093906], [0.763701, 0.305824, 7.324571], [2.446718, 5.52689, 6.042077], [0.786291, 3.213946, 6.040661], [5.705566, 5.776363, 16.478067], [4.042778, 3.489927, 17.220335], [5.688244, 1.227521, 17.742985], [4.04011, -0.936322, 18.59909], [5.683673, 4.198041, 19.373582], [4.029669, 1.972636, 20.081186], [5.67596, -0.224208, 20.799328], [4.130541, 6.270742, 0.42264], [5.780382, 4.07952, 1.149596], [4.122334, 1.847161, 1.844693], [5.77121, 6.978931, 2.629581], [4.114595, 4.816825, 3.470755], [5.766662, 2.552771, 3.987204], [4.114632, 0.274809, 4.732034], [5.696354, 2.843923, 15.162615], [4.043176, 0.514566, 15.180599], [5.696715, 5.755959, 13.833963], [4.051404, 3.460798, 13.106886], [5.705136, 1.177599, 12.594366], [4.034566, 6.36894, 11.703379], [5.70994, 4.12781, 10.949995], [4.065746, 1.866316, 10.276559], [5.718144, -0.364231, 9.50503], [4.08313, 4.829485, 8.615079], [5.725402, 2.563428, 8.113111], [4.079203, 0.294473, 7.360713], [5.746753, 5.520894, 6.023374], [4.102174, 3.197355, 6.046877], [8.991712, 5.769718, 16.484035], [7.344407, 3.491898, 17.217369], [8.975082, 1.236882, 17.778945], [7.335168, -0.936216, 18.59799], [8.989935, 4.200853, 19.372525], [7.328391, 1.972676, 20.079957], [8.983217, -0.223007, 20.796302], [7.433789, 6.270936, 0.422206], [9.085175, 4.081514, 1.148339], [7.429939, 1.847115, 1.844048], [9.074382, 6.981185, 2.623786], [7.420958, 4.817297, 3.470364], [9.070234, 2.553879, 3.990205], [7.419014, 0.275268, 4.732168], [9.003117, 2.843251, 15.156266], [7.354328, 0.513554, 15.176932], [9.037927, 5.771693, 13.829913], [7.35224, 3.455163, 13.104774], [9.092237, 1.156496, 12.603954], [7.381733, 6.368966, 11.702346], [8.992847, 4.073674, 10.915023], [7.36188, 1.866359, 10.276945], [9.003908, -0.369536, 9.428049], [7.361915, 4.829398, 8.613772], [9.029022, 2.567898, 8.094801], [7.357916, 0.294363, 7.360213], [9.0457, 5.529669, 6.042704], [7.392274, 3.198478, 6.045489], [0.752777, -0.228004, 13.40285]]}, "relaxed_by_dft_angstrom": {"symbols": ["Ta", "Ta", "Ta", "Ta", "Ta", "Ta", "Ta", "Ta", "Ta", "Ta", "Ta", "Ta", "Ta", "Ta", "Ta", "Ta", "Ta", "Ta", "Ta", "Ta", "Ta", "Ta", "Ta", "Ta", "Ta", "Ta", "Ta", "Ta", "Ta", "Ta", "Ta", "Ta", "Ta", "Ta", "Ta", "Ta", "Ta", "Ta", "Ta", "Ta", "Ta", "Ta", "Ta", "Ta", "Ta", "Ta", "Ta", "Ta", "Ta", "Ta", "Ta", "Ta", "Ta", "Ta", "Ta", "Ta", "Ta", "Ta", "Ta", "Ta", "Ta", "Ta", "Ta", "Ta", "Ta", "Ta", "Ta", "Ta", "Ta", "Ta", "Ta", "Ta", "Ta", "Ta", "Ta", "Ta", "Ta", "Ta", "Ta", "Ta", "Ta", "Ta", "Ta", "Ta", "N"], "cell": [[9.9156, 0.0, 0.0], [0.0, 7.390652, 0.0], [-0.110173, -1.354953, 21.16825]], "positions": [[2.42304, 5.754073, 16.476137], [0.724915, 3.471779, 17.228171], [2.387039, 1.222813, 17.78709], [0.721146, -0.938953, 18.581457], [2.367147, 4.190174, 19.375827], [0.715955, 1.962601, 20.082963], [2.365536, -0.233968, 20.793136], [0.820396, 6.266121, 0.417529], [2.470583, 4.073469, 1.151965], [0.818023, 1.844163, 1.845149], [2.470885, 6.976095, 2.618443], [0.809128, 4.808826, 3.470739], [2.461355, 2.545421, 3.998746], [0.81456, 0.263851, 4.703862], [2.407419, 2.867602, 15.159871], [0.739361, 0.53976, 15.34037], [2.342898, 5.789904, 13.804488], [0.752371, 3.475769, 13.098899], [2.318922, 1.163084, 12.61115], [0.759867, 6.274649, 11.448509], [2.430616, 4.09284, 10.924026], [0.761995, 1.865076, 10.232585], [2.437234, -0.350566, 9.416837], [0.769957, 4.860369, 8.629892], [2.428525, 2.592912, 8.10288], [0.762253, 0.337115, 7.310501], [2.447482, 5.532197, 6.059115], [0.78807, 3.222633, 6.044688], [5.678728, 5.727592, 16.467864], [4.034631, 3.457317, 17.233071], [5.683127, 1.204219, 17.74634], [4.030748, -0.953722, 18.589668], [5.676504, 4.187, 19.372801], [4.021689, 1.959076, 20.079943], [5.672629, -0.237722, 20.793162], [4.126609, 6.260796, 0.42163], [5.777101, 4.072024, 1.14949], [4.122626, 1.844151, 1.845259], [5.771246, 6.975029, 2.623076], [4.115245, 4.80933, 3.471435], [5.766812, 2.544163, 3.989865], [4.119829, 0.264588, 4.728048], [5.698538, 2.829385, 15.164521], [4.034714, 0.513312, 15.194788], [5.714031, 5.755971, 13.835047], [4.062931, 3.474367, 13.108982], [5.710461, 1.184937, 12.597524], [4.05301, 6.379043, 11.700165], [5.717633, 4.131275, 10.957527], [4.071966, 1.878147, 10.281385], [5.722692, -0.348559, 9.502179], [4.087731, 4.845176, 8.618627], [5.728333, 2.584293, 8.114976], [4.087239, 0.314374, 7.352329], [5.747053, 5.515935, 6.050166], [4.101258, 3.195421, 6.047587], [8.943921, 5.754796, 16.472903], [7.334111, 3.459244, 17.230641], [8.97851, 1.221951, 17.78377], [7.329785, -0.953598, 18.587157], [8.983203, 4.18939, 19.374744], [7.326003, 1.958538, 20.07886], [8.978823, -0.233887, 20.792288], [7.430397, 6.260743, 0.42065], [9.083472, 4.073171, 1.150828], [7.428114, 1.843995, 1.844333], [9.071295, 6.976147, 2.618272], [7.418307, 4.809338, 3.471225], [9.072244, 2.545894, 3.996551], [7.428708, 0.265706, 4.728317], [8.986024, 2.861152, 15.155775], [7.358096, 0.508523, 15.195701], [9.081777, 5.784304, 13.802607], [7.356848, 3.47148, 13.104972], [9.103903, 1.16006, 12.60815], [7.376907, 6.377766, 11.699895], [9.005775, 4.092725, 10.92292], [7.366377, 1.877253, 10.281391], [9.008949, -0.350233, 9.417083], [7.368399, 4.844708, 8.617623], [9.02756, 2.591579, 8.103697], [7.35039, 0.311965, 7.352819], [9.04599, 5.532466, 6.057589], [7.395303, 3.194578, 6.046759], [0.751448, -0.186247, 13.390797]]}}, {"cell": "Σ5(210) tilt boundary with one N", "site": "interstitial, 6 neighbours at 2.09–2.17 Å and the next at 3.64", "energy_from_the_grain_eV": -0.39, "k_mesh": [3, 5, 2], "energy_eV": -835696.9693539279, "stress_GPa": [[0.3797, -0.0032, -0.2311], [-0.0032, -0.0841, 0.5488], [-0.2311, 0.5488, 0.3467]], "total_site_moment_bohr_magnetons": 0.0, "start_made_by": "relaxation in the learned potential PET-OMat", "start_angstrom": {"symbols": ["Ta", "Ta", "Ta", "Ta", "Ta", "Ta", "Ta", "Ta", "Ta", "Ta", "Ta", "Ta", "Ta", "Ta", "Ta", "Ta", "Ta", "Ta", "Ta", "Ta", "Ta", "Ta", "Ta", "Ta", "Ta", "Ta", "Ta", "Ta", "Ta", "Ta", "Ta", "Ta", "Ta", "Ta", "Ta", "Ta", "Ta", "Ta", "Ta", "Ta", "Ta", "Ta", "Ta", "Ta", "Ta", "Ta", "Ta", "Ta", "Ta", "Ta", "Ta", "Ta", "Ta", "Ta", "Ta", "Ta", "Ta", "Ta", "Ta", "Ta", "Ta", "Ta", "Ta", "Ta", "Ta", "Ta", "Ta", "Ta", "Ta", "Ta", "Ta", "Ta", "Ta", "Ta", "Ta", "Ta", "Ta", "Ta", "Ta", "Ta", "Ta", "Ta", "Ta", "Ta", "N"], "cell": [[9.9156, 0.0, 0.0], [0.0, 7.390652, 0.0], [-0.110173, -1.354953, 21.16825]], "positions": [[2.347588, 5.760229, 16.481358], [0.707971, 3.486758, 17.226189], [2.3643, 1.228011, 17.749475], [0.703418, -0.931728, 18.581227], [2.351075, 4.204448, 19.374417], [0.698146, 1.976383, 20.071691], [2.347045, -0.214491, 20.786668], [0.804774, 6.289027, 0.420154], [2.45166, 4.104386, 1.143415], [0.78849, 1.864958, 1.82807], [2.443258, 7.008575, 2.651643], [0.784495, 4.857867, 3.46383], [2.438715, 2.587399, 3.955408], [0.706147, 0.374211, 4.722115], [2.395341, 2.828831, 15.177748], [0.73878, 0.503278, 15.212063], [2.459932, 5.718595, 13.858879], [0.780078, 3.430404, 13.109982], [2.423825, 1.129871, 12.644994], [0.777785, 6.326235, 11.721064], [2.44013, 4.085417, 10.950739], [0.744775, 1.8306, 10.350208], [2.443563, -0.383897, 9.535176], [0.87258, 4.817681, 8.601815], [2.446987, 2.277193, 8.261672], [0.750777, 0.224662, 7.365128], [2.443549, 5.745638, 5.864466], [0.883469, 3.243692, 6.072385], [5.654693, 5.760214, 16.473594], [4.016734, 3.487983, 17.226114], [5.668608, 1.227139, 17.747796], [4.009186, -0.931455, 18.580981], [5.654974, 4.205201, 19.372809], [4.001765, 1.976488, 20.071586], [5.653872, -0.213607, 20.786183], [4.101579, 6.289334, 0.420111], [5.756728, 4.094535, 1.138591], [4.103449, 1.865294, 1.8278], [5.754089, 7.007311, 2.610189], [4.10656, 4.858254, 3.464582], [5.744926, 2.600909, 3.986097], [4.134277, 0.372601, 4.723803], [5.704444, 2.832809, 15.170032], [4.045744, 0.502352, 15.213599], [5.765734, 5.719932, 13.846361], [4.080008, 3.430039, 13.109995], [5.742488, 1.149536, 12.618142], [4.096661, 6.325839, 11.722525], [5.749688, 4.106684, 10.937887], [4.136617, 1.829895, 10.351826], [5.757543, -0.388096, 9.510575], [4.010193, 4.816454, 8.602679], [5.734317, 2.550157, 8.102538], [4.179088, 0.226568, 7.368084], [5.750109, 5.500688, 6.038286], [4.003278, 3.243564, 6.073841], [8.957929, 5.76061, 16.473378], [7.32027, 3.487913, 17.22629], [8.975111, 1.22674, 17.747428], [7.314112, -0.931555, 18.577929], [8.962701, 4.204956, 19.372757], [7.307678, 1.977607, 20.066957], [8.955769, -0.213815, 20.786144], [7.411097, 6.283909, 0.413716], [9.062509, 4.094378, 1.138572], [7.404436, 1.868725, 1.834522], [9.046739, 7.006506, 2.610053], [7.403274, 4.841674, 3.469464], [9.046871, 2.599517, 3.98768], [7.377262, 0.285623, 4.737171], [9.001995, 2.832795, 15.169574], [7.350398, 0.503721, 15.208185], [9.069035, 5.719617, 13.846226], [7.387887, 3.438197, 13.103205], [9.022483, 1.150687, 12.616637], [7.395012, 6.340037, 11.704649], [9.045632, 4.107475, 10.93671], [7.399579, 1.864689, 10.269552], [9.044559, -0.387152, 9.509529], [7.399467, 4.81386, 8.630517], [9.079899, 2.549822, 8.100828], [7.421985, 0.286533, 7.377193], [9.049631, 5.50278, 6.03345], [7.398735, 3.166552, 6.050169], [2.445077, 4.110331, 7.219988]]}, "relaxed_by_dft_angstrom": {"symbols": ["Ta", "Ta", "Ta", "Ta", "Ta", "Ta", "Ta", "Ta", "Ta", "Ta", "Ta", "Ta", "Ta", "Ta", "Ta", "Ta", "Ta", "Ta", "Ta", "Ta", "Ta", "Ta", "Ta", "Ta", "Ta", "Ta", "Ta", "Ta", "Ta", "Ta", "Ta", "Ta", "Ta", "Ta", "Ta", "Ta", "Ta", "Ta", "Ta", "Ta", "Ta", "Ta", "Ta", "Ta", "Ta", "Ta", "Ta", "Ta", "Ta", "Ta", "Ta", "Ta", "Ta", "Ta", "Ta", "Ta", "Ta", "Ta", "Ta", "Ta", "Ta", "Ta", "Ta", "Ta", "Ta", "Ta", "Ta", "Ta", "Ta", "Ta", "Ta", "Ta", "Ta", "Ta", "Ta", "Ta", "Ta", "Ta", "Ta", "Ta", "Ta", "Ta", "Ta", "Ta", "N"], "cell": [[9.9156, 0.0, 0.0], [0.0, 7.390652, 0.0], [-0.110173, -1.354953, 21.16825]], "positions": [[2.368617, 5.790892, 16.506924], [0.720195, 3.520685, 17.212534], [2.372951, 1.253053, 17.745855], [0.713941, -0.908375, 18.597016], [2.363798, 4.226966, 19.373139], [0.709755, 2.005477, 20.063199], [2.360827, -0.182118, 20.791439], [0.812619, 6.322074, 0.426926], [2.465256, 4.137222, 1.135016], [0.798036, 1.886382, 1.818079], [2.459571, 7.059355, 2.65804], [0.792816, 4.908047, 3.458378], [2.45621, 2.649836, 3.893758], [0.76865, 0.439064, 4.773542], [2.393207, 2.814724, 15.175484], [0.740879, 0.492869, 15.158223], [2.419781, 5.653785, 13.884737], [0.760535, 3.374356, 13.100824], [2.41181, 1.103699, 12.609697], [0.760115, 6.300773, 11.757181], [2.420738, 4.058897, 10.96011], [0.733799, 1.813873, 10.319438], [2.424622, -0.41682, 9.576123], [0.872997, 4.763562, 8.588663], [2.428148, 2.213274, 8.228643], [0.666126, 0.14689, 7.411533], [2.445041, 5.710951, 5.90338], [0.894495, 3.200505, 6.036488], [5.680107, 5.791809, 16.498501], [4.027322, 3.520404, 17.213231], [5.67549, 1.25143, 17.740022], [4.022923, -0.908421, 18.596949], [5.668388, 4.225378, 19.369229], [4.015043, 2.005631, 20.063271], [5.665845, -0.182803, 20.79048], [4.121135, 6.321657, 0.426647], [5.769571, 4.128349, 1.136545], [4.127443, 1.885901, 1.819958], [5.770186, 7.041275, 2.631478], [4.120183, 4.905882, 3.459881], [5.771092, 2.63617, 3.968727], [4.14407, 0.430529, 4.77293], [5.70161, 2.818154, 15.163746], [4.045588, 0.49225, 15.154687], [5.71475, 5.664018, 13.873322], [4.062866, 3.374777, 13.101533], [5.72772, 1.120573, 12.600858], [4.075272, 6.301583, 11.758105], [5.732567, 4.086219, 10.939802], [4.111967, 1.814994, 10.321084], [5.749855, -0.417113, 9.554032], [3.988283, 4.762958, 8.592642], [5.727032, 2.511135, 8.082536], [4.190895, 0.149952, 7.410999], [5.755814, 5.492056, 6.002703], [3.986381, 3.196099, 6.042292], [8.972101, 5.792041, 16.49867], [7.331658, 3.516181, 17.213747], [8.986169, 1.251381, 17.740003], [7.326024, -0.909515, 18.593074], [8.975932, 4.225114, 19.369214], [7.320053, 2.004832, 20.058324], [8.97055, -0.182674, 20.789785], [7.424632, 6.312357, 0.424724], [9.075736, 4.129241, 1.136105], [7.420665, 1.892202, 1.833218], [9.064067, 7.042604, 2.631811], [7.412451, 4.878234, 3.45845], [9.051748, 2.639346, 3.96353], [7.41584, 0.330707, 4.772648], [9.000617, 2.816654, 15.163054], [7.3512, 0.487693, 15.138696], [9.041098, 5.663243, 13.873911], [7.369798, 3.391642, 13.092615], [9.013489, 1.119795, 12.600456], [7.375637, 6.312499, 11.741848], [9.026598, 4.085469, 10.938273], [7.380739, 1.847387, 10.262517], [9.015834, -0.418225, 9.554003], [7.387724, 4.772927, 8.629328], [9.051592, 2.509022, 8.080817], [7.385104, 0.259068, 7.409519], [9.044175, 5.493514, 5.997991], [7.400916, 3.193214, 6.044036], [2.436054, 4.096889, 7.236128]]}}], "run_times": ["r²SCAN equation of state in the DFT code (1 atoms): 13 s on 16 vCPUs (Intel Xeon).", "vibrations with the learned potential PET-OMat (128 atoms): 99 s on 16 vCPUs (AMD EPYC).", "search for sites, and vibrations, with the learned potential PET-OMat, 4 runs (80 to 128 atoms): 131 to 238 s each on 16 vCPUs (AMD EPYC, Intel Xeon).", "r²SCAN relaxation, 12 runs (80 to 129 atoms): 41 to 2,410 s each on 16 vCPUs (AMD EPYC, Intel Xeon).", "search for the boundary's structure with the learned potential PET-OMat, 3 runs (80 to 108 atoms): 35 to 61 s each on 16 vCPUs (AMD EPYC)."]}